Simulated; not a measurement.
{"series": "Added H atoms in amorphous In–Ga–Zn oxide (In:Ga:Zn = 3:2:1)", "what_changes": "the site", "about": "These values are gathered from the members' own records, and the series may have further members that aren't given here. A pair of members is compared in the methods that have both. The methods disagree on it if two put it in opposite orders, each by more than any stated margin, and it's otherwise too close to tell if one is within that margin. Signs are counted likewise. A percentage is null where the mean size is within the margin. Agreement between methods doesn't show that they're right.", "quantities": [{"quantity": "the level (+1/−1) from the conduction edge, in eV", "methods_and_checks": ["Plane-wave PAW DFT, in periodic amorphous cells of about 72 metal atoms that a learned potential quenched and r²SCAN relaxed. r²SCAN found the structures, and the hybrids are single points there. DD-PBE0 has 1/ε∞ of exact exchange, and HISS is a double range-separated hybrid. \"HSE06, relaxed\" is no single point, but has each structure converged again in HSE06. At each charge DFT relaxed starting structures about the site, and for a full shell that stayed there a learned potential proposed more. The lowest form at the site was taken, which needn't be the lowest in the cell. Where hops were searched, it then settled, step by step, into any lower minimum that it reaches with its electrons kept, either over less than 0.2 eV or, if that minimum is no hop away, by a way no higher than its lowest hop. Values are for the settled form unless they say otherwise. H was searched throughout one sphere, of radius 3.5 Å about an O, so its forms lie at different places. At +1 it's a hydroxyl. At −1 it was searched as H⁻ on metal, and separately as a hydroxyl beside two electrons that metals trap within 4.2 Å of the H, and a level takes the lower of those in each method unless it says otherwise. That second search mostly began by drawing two metals together as the O between them made way. It had no learned potential, hops or settling, so how fast its form arises is unknown, and charge 0 wasn't started from it. A formation energy has the Fermi level at the conduction edge, counts O from ½O₂ and H from ½H₂ at rest, and has Kumagai and Oba's correction for a charge's images. A level (q/q′) is the Fermi level at which those charges tie. Levels are counted from the same method's conduction edge in the perfect cell, with its atoms at rest, so a negative one is in the gap and a positive one in the band. A site that has no such form, as one that traps nothing, has no value. From each method's conduction edge, 29 levels lay on average 0.57 eV higher in r²SCAN than in the RPA with G₀W₀'s edge, and 0.40 higher in HSE06 (19 and 14% of G₀W₀'s gap). DD-PBE0's and HISS's differed from the RPA's by 2 and 5% of it (root mean squares), though their gaps are 17% wider. In a larger sample r²SCAN's offset from the RPA was about 60% greater in Ga₂O₃ than in In-rich films, and HSE06's 35% (from seven and eight levels), so both probably understate a fall in levels with Ga. Shallow forms may ionise in a larger cell, and are commonest in films with little Ga. We found no measured thermodynamic level or formation energy of this defect in an amorphous film, so those and their trends with composition are unchecked. r²SCAN and HSE06 make H a shallow donor in crystalline ZnO, In₂O₃ and β-Ga₂O₃, as H or muonium is observed to be, while DD-PBE0 and HISS put its (+1/−1) level 0.3 eV under β-Ga₂O₃'s conduction edge. In dense amorphous InGaZnO₄ each method makes the lowest H⁺ stabler than the lowest H⁻ up to the conduction edge, in all eight cells, and in HSE06 no neutral atom was stable at any of 58 sites, as measured carriers and muons imply. A hydroxyl beside two trapped electrons, which was searched after that check, is stabler than the cell's lowest H⁺ at the edge in one of them in DD-PBE0 and HISS, and in none in r²SCAN or HSE06. With no bar set, H⁻'s filled level there (at the 50 or so sites where it stood out from the valence band) was on average 27% shallower in HSE06 than a measured state that grows with H but may be OH's, and 3 to 6% deeper in HISS and DD-PBE0. Five of hydrogen's harmonic wavenumbers in crystalline ZnO and In₂O₃ were 5.3% from measured ones in r²SCAN (root mean square, with the stretches' anharmonicity taken out), which just misses our bar of 5%. HSE06's gap of amorphous InGaZnO₄ is 21% under measured ones, and DD-PBE0's and HISS's are 8 to 9% over."], "members": [{"member": "cell 1, site 154", "r²SCAN": 0.95, "HSE06": 0.78, "DD-PBE0": 0.42, "HISS": 0.57}, {"member": "cell 1, site 157", "r²SCAN": 0.68, "HSE06": 0.52, "DD-PBE0": 0.16, "HISS": 0.26, "HSE06, relaxed": 0.47}, {"member": "cell 1, site 159", "r²SCAN": 0.93, "HSE06": 0.71, "DD-PBE0": 0.35, "HISS": 0.43}, {"member": "cell 1, site 94", "note": "Its trapped form is shallow in r²SCAN.", "r²SCAN": 0.77, "HSE06": 0.53, "DD-PBE0": 0.17, "HISS": 0.22, "HSE06, relaxed": 0.5}, {"member": "cell 2, site 109", "note": "Its trapped form is shallow in r²SCAN.", "r²SCAN": 0.9, "DD-PBE0": 0.39, "HISS": 0.53, "HSE06, relaxed": 0.69}, {"member": "cell 2, site 113", "r²SCAN": 0.45, "HSE06": 0.22, "DD-PBE0": -0.15, "HISS": -0.11, "HSE06, relaxed": 0.18}, {"member": "cell 2, site 170", "HSE06": 0.63, "DD-PBE0": 0.28, "HISS": 0.46, "HSE06, relaxed": 0.54}, {"member": "cell 2, site 82", "note": "Its trapped form is shallow in r²SCAN.", "r²SCAN": 0.92, "HSE06": 0.83, "DD-PBE0": 0.48, "HISS": 0.61, "HSE06, relaxed": 0.79}, {"member": "cell 3, site 118", "note": "Its trapped form is shallow in r²SCAN.", "r²SCAN": 1.1, "HSE06": 0.88, "DD-PBE0": 0.52, "HISS": 0.55, "HSE06, relaxed": 0.84}, {"member": "cell 3, site 121", "note": "Its trapped form is shallow in r²SCAN.", "r²SCAN": 0.99, "HSE06": 0.82, "DD-PBE0": 0.47, "HISS": 0.57, "HSE06, relaxed": 0.77}, {"member": "cell 3, site 129", "note": "Its trapped form is shallow in r²SCAN.", "r²SCAN": 1.01, "HSE06": 0.85, "DD-PBE0": 0.5, "HISS": 0.61, "HSE06, relaxed": 0.8}, {"member": "cell 3, site 141", "note": "Its trapped form is shallow in r²SCAN.", "r²SCAN": 0.83, "HSE06": 0.63, "DD-PBE0": 0.28, "HISS": 0.33, "HSE06, relaxed": 0.58}, {"member": "cell 4, site 122", "r²SCAN": 1.2, "HSE06": 0.95, "DD-PBE0": 0.57, "HISS": 0.47, "HSE06, relaxed": 0.88}, {"member": "cell 4, site 166", "note": "Its trapped form is shallow in r²SCAN.", "r²SCAN": 0.62, "HSE06": 0.41, "DD-PBE0": 0.04, "HISS": 0.02, "HSE06, relaxed": 0.35}, {"member": "cell 4, site 167", "r²SCAN": 1.33, "HSE06": 1.15, "DD-PBE0": 0.78, "HISS": 0.74, "HSE06, relaxed": 1.09}, {"member": "cell 4, site 78", "r²SCAN": 1.23, "HSE06": 0.95, "DD-PBE0": 0.57, "HISS": 0.45, "HSE06, relaxed": 0.89}, {"member": "cell 5, site 109", "note": "Its trapped form is shallow in r²SCAN.", "r²SCAN": 0.89, "HSE06": 0.72, "DD-PBE0": 0.37, "HISS": 0.42, "HSE06, relaxed": 0.69}, {"member": "cell 5, site 110", "note": "Its trapped form is shallow in r²SCAN.", "r²SCAN": 0.97, "HSE06": 0.88, "DD-PBE0": 0.55, "HISS": 0.7, "HSE06, relaxed": 0.83}, {"member": "cell 5, site 117", "note": "Its trapped form is shallow in r²SCAN.", "r²SCAN": 0.86, "HSE06": 0.63, "DD-PBE0": 0.28, "HISS": 0.3, "HSE06, relaxed": 0.59}, {"member": "cell 5, site 73", "r²SCAN": 0.95, "HSE06": 0.82, "DD-PBE0": 0.46, "HISS": 0.56, "HSE06, relaxed": 0.78}, {"member": "cell 6, site 108", "HSE06": 0.88, "DD-PBE0": 0.53, "HISS": 0.55, "HSE06, relaxed": 0.82}, {"member": "cell 6, site 118", "r²SCAN": 1.0, "HSE06": 0.9, "DD-PBE0": 0.55, "HISS": 0.62, "HSE06, relaxed": 0.85}, {"member": "cell 6, site 150", "note": "Its trapped form is shallow in r²SCAN.", "r²SCAN": 0.76, "HSE06": 0.6, "DD-PBE0": 0.25, "HISS": 0.39, "HSE06, relaxed": 0.54}, {"member": "cell 6, site 85", "note": "Its trapped form is shallow in r²SCAN.", "r²SCAN": 0.79, "HSE06": 0.61, "DD-PBE0": 0.27, "HISS": 0.42, "HSE06, relaxed": 0.55}, {"member": "cell 7, site 111", "r²SCAN": 1.05, "HSE06": 0.81, "DD-PBE0": 0.44, "HISS": 0.43}, {"member": "cell 7, site 76", "r²SCAN": 0.83, "HSE06": 0.61, "DD-PBE0": 0.25, "HISS": 0.27, "HSE06, relaxed": 0.58}, {"member": "cell 7, site 78", "r²SCAN": 1.0, "HSE06": 0.81, "DD-PBE0": 0.43, "HISS": 0.4, "HSE06, relaxed": 0.78}, {"member": "cell 7, site 80", "r²SCAN": 0.77, "HSE06": 0.52, "DD-PBE0": 0.16, "HISS": 0.17, "HSE06, relaxed": 0.48}, {"member": "cell 8, site 107", "r²SCAN": 0.49, "HSE06": 0.34, "DD-PBE0": -0.02, "HISS": 0.08, "HSE06, relaxed": 0.3}, {"member": "cell 8, site 126", "r²SCAN": 0.94, "HSE06": 0.75, "DD-PBE0": 0.39, "HISS": 0.46, "HSE06, relaxed": 0.71}, {"member": "cell 8, site 129", "note": "Its trapped form is shallow in r²SCAN.", "r²SCAN": 0.66, "HSE06": 0.46, "DD-PBE0": 0.1, "HISS": 0.15, "HSE06, relaxed": 0.42}, {"member": "cell 8, site 85", "note": "Its trapped form is shallow in r²SCAN.", "HSE06": 0.56, "DD-PBE0": 0.21, "HISS": 0.29, "HSE06, relaxed": 0.49}]}, {"quantity": "the level (+1/−1) from the conduction edge once each charge has made the most downhill of its lowest few hops, if any, in eV", "methods_and_checks": ["Plane-wave PAW DFT, in periodic amorphous cells of about 72 metal atoms that a learned potential quenched and r²SCAN relaxed. r²SCAN found the structures, and the hybrids are single points there. DD-PBE0 has 1/ε∞ of exact exchange, and HISS is a double range-separated hybrid. \"HSE06, relaxed\" is no single point, but has each structure converged again in HSE06. At each charge DFT relaxed starting structures about the site, and for a full shell that stayed there a learned potential proposed more. The lowest form at the site was taken, which needn't be the lowest in the cell. Where hops were searched, it then settled, step by step, into any lower minimum that it reaches with its electrons kept, either over less than 0.2 eV or, if that minimum is no hop away, by a way no higher than its lowest hop. Values are for the settled form unless they say otherwise. H was searched throughout one sphere, of radius 3.5 Å about an O, so its forms lie at different places. At +1 it's a hydroxyl. At −1 it was searched as H⁻ on metal, and separately as a hydroxyl beside two electrons that metals trap within 4.2 Å of the H, and a level takes the lower of those in each method unless it says otherwise. That second search mostly began by drawing two metals together as the O between them made way. It had no learned potential, hops or settling, so how fast its form arises is unknown, and charge 0 wasn't started from it. A formation energy has the Fermi level at the conduction edge, counts O from ½O₂ and H from ½H₂ at rest, and has Kumagai and Oba's correction for a charge's images. A level (q/q′) is the Fermi level at which those charges tie. Levels are counted from the same method's conduction edge in the perfect cell, with its atoms at rest, so a negative one is in the gap and a positive one in the band. A site that has no such form, as one that traps nothing, has no value. From each method's conduction edge, 29 levels lay on average 0.57 eV higher in r²SCAN than in the RPA with G₀W₀'s edge, and 0.40 higher in HSE06 (19 and 14% of G₀W₀'s gap). DD-PBE0's and HISS's differed from the RPA's by 2 and 5% of it (root mean squares), though their gaps are 17% wider. In a larger sample r²SCAN's offset from the RPA was about 60% greater in Ga₂O₃ than in In-rich films, and HSE06's 35% (from seven and eight levels), so both probably understate a fall in levels with Ga. Shallow forms may ionise in a larger cell, and are commonest in films with little Ga. We found no measured thermodynamic level or formation energy of this defect in an amorphous film, so those and their trends with composition are unchecked. r²SCAN and HSE06 make H a shallow donor in crystalline ZnO, In₂O₃ and β-Ga₂O₃, as H or muonium is observed to be, while DD-PBE0 and HISS put its (+1/−1) level 0.3 eV under β-Ga₂O₃'s conduction edge. In dense amorphous InGaZnO₄ each method makes the lowest H⁺ stabler than the lowest H⁻ up to the conduction edge, in all eight cells, and in HSE06 no neutral atom was stable at any of 58 sites, as measured carriers and muons imply. A hydroxyl beside two trapped electrons, which was searched after that check, is stabler than the cell's lowest H⁺ at the edge in one of them in DD-PBE0 and HISS, and in none in r²SCAN or HSE06. With no bar set, H⁻'s filled level there (at the 50 or so sites where it stood out from the valence band) was on average 27% shallower in HSE06 than a measured state that grows with H but may be OH's, and 3 to 6% deeper in HISS and DD-PBE0. Five of hydrogen's harmonic wavenumbers in crystalline ZnO and In₂O₃ were 5.3% from measured ones in r²SCAN (root mean square, with the stretches' anharmonicity taken out), which just misses our bar of 5%. HSE06's gap of amorphous InGaZnO₄ is 21% under measured ones, and DD-PBE0's and HISS's are 8 to 9% over."], "members": [{"member": "cell 1, site 154", "r²SCAN": 0.95, "HSE06": 0.78, "DD-PBE0": 0.42, "HISS": 0.57}, {"member": "cell 1, site 157", "r²SCAN": 0.68, "HSE06": 0.52, "DD-PBE0": 0.16, "HISS": 0.26, "HSE06, relaxed": 0.47}, {"member": "cell 1, site 159", "r²SCAN": 1.13, "HSE06": 0.88, "DD-PBE0": 0.51, "HISS": 0.53}, {"member": "cell 1, site 94", "note": "Its trapped form is shallow in r²SCAN.", "r²SCAN": 0.77, "HSE06": 0.53, "DD-PBE0": 0.17, "HISS": 0.22, "HSE06, relaxed": 0.5}, {"member": "cell 2, site 109", "note": "Its trapped form is shallow in r²SCAN.", "r²SCAN": 0.9, "DD-PBE0": 0.39, "HISS": 0.53, "HSE06, relaxed": 0.69}, {"member": "cell 2, site 113", "r²SCAN": 0.57, "HSE06": 0.4, "DD-PBE0": 0.05, "HISS": 0.17, "HSE06, relaxed": 0.37}, {"member": "cell 2, site 170", "HSE06": 0.63, "DD-PBE0": 0.28, "HISS": 0.46, "HSE06, relaxed": 0.54}, {"member": "cell 2, site 82", "note": "Its trapped form is shallow in r²SCAN.", "r²SCAN": 0.92, "HSE06": 0.83, "DD-PBE0": 0.48, "HISS": 0.61, "HSE06, relaxed": 0.79}, {"member": "cell 3, site 118", "note": "Its trapped form is shallow in r²SCAN.", "r²SCAN": 1.1, "HSE06": 0.88, "DD-PBE0": 0.52, "HISS": 0.55, "HSE06, relaxed": 0.84}, {"member": "cell 3, site 121", "note": "Its trapped form is shallow in r²SCAN.", "r²SCAN": 0.99, "HSE06": 0.82, "DD-PBE0": 0.47, "HISS": 0.57, "HSE06, relaxed": 0.77}, {"member": "cell 3, site 129", "note": "Its trapped form is shallow in r²SCAN.", "r²SCAN": 1.01, "HSE06": 0.85, "DD-PBE0": 0.5, "HISS": 0.61, "HSE06, relaxed": 0.8}, {"member": "cell 3, site 141", "note": "Its trapped form is shallow in r²SCAN.", "r²SCAN": 0.76, "HSE06": 0.57, "DD-PBE0": 0.22, "HISS": 0.29, "HSE06, relaxed": 0.52}, {"member": "cell 4, site 122", "r²SCAN": 1.18, "HSE06": 0.95, "DD-PBE0": 0.57, "HISS": 0.44, "HSE06, relaxed": 0.88}, {"member": "cell 4, site 166", "note": "Its trapped form is shallow in r²SCAN.", "r²SCAN": 0.62, "HSE06": 0.41, "DD-PBE0": 0.04, "HISS": 0.02, "HSE06, relaxed": 0.35}, {"member": "cell 4, site 167", "r²SCAN": 1.33, "HSE06": 1.15, "DD-PBE0": 0.78, "HISS": 0.74, "HSE06, relaxed": 1.09}, {"member": "cell 4, site 78", "r²SCAN": 1.23, "HSE06": 0.95, "DD-PBE0": 0.57, "HISS": 0.45, "HSE06, relaxed": 0.89}, {"member": "cell 5, site 109", "note": "Its trapped form is shallow in r²SCAN.", "r²SCAN": 0.89, "HSE06": 0.72, "DD-PBE0": 0.37, "HISS": 0.42, "HSE06, relaxed": 0.69}, {"member": "cell 5, site 110", "note": "Its trapped form is shallow in r²SCAN.", "r²SCAN": 0.97, "HSE06": 0.88, "DD-PBE0": 0.55, "HISS": 0.7, "HSE06, relaxed": 0.83}, {"member": "cell 5, site 117", "note": "Its trapped form is shallow in r²SCAN.", "r²SCAN": 0.86, "HSE06": 0.63, "DD-PBE0": 0.28, "HISS": 0.3, "HSE06, relaxed": 0.59}, {"member": "cell 5, site 73", "r²SCAN": 0.95, "HSE06": 0.82, "DD-PBE0": 0.46, "HISS": 0.56, "HSE06, relaxed": 0.78}, {"member": "cell 6, site 108", "r²SCAN": 1.08, "HSE06": 1.05, "DD-PBE0": 0.7, "HISS": 0.75, "HSE06, relaxed": 0.97}, {"member": "cell 6, site 118", "r²SCAN": 1.0, "HSE06": 0.9, "DD-PBE0": 0.55, "HISS": 0.62, "HSE06, relaxed": 0.85}, {"member": "cell 6, site 150", "note": "Its trapped form is shallow in r²SCAN.", "r²SCAN": 0.76, "HSE06": 0.6, "DD-PBE0": 0.25, "HISS": 0.39, "HSE06, relaxed": 0.54}, {"member": "cell 6, site 85", "note": "Its trapped form is shallow in r²SCAN.", "r²SCAN": 0.79, "HSE06": 0.61, "DD-PBE0": 0.27, "HISS": 0.37, "HSE06, relaxed": 0.55}, {"member": "cell 7, site 111", "r²SCAN": 1.05, "HSE06": 0.81, "DD-PBE0": 0.44, "HISS": 0.43}, {"member": "cell 7, site 76", "r²SCAN": 0.83, "HSE06": 0.61, "DD-PBE0": 0.25, "HISS": 0.27, "HSE06, relaxed": 0.58}, {"member": "cell 7, site 78", "r²SCAN": 1.0, "HSE06": 0.81, "DD-PBE0": 0.43, "HISS": 0.4, "HSE06, relaxed": 0.78}, {"member": "cell 7, site 80", "r²SCAN": 0.77, "HSE06": 0.52, "DD-PBE0": 0.16, "HISS": 0.17, "HSE06, relaxed": 0.48}, {"member": "cell 8, site 107", "r²SCAN": 0.66, "HSE06": 0.48, "DD-PBE0": 0.12, "HISS": 0.2, "HSE06, relaxed": 0.44}, {"member": "cell 8, site 126", "r²SCAN": 0.94, "HSE06": 0.75, "DD-PBE0": 0.39, "HISS": 0.46, "HSE06, relaxed": 0.71}, {"member": "cell 8, site 129", "note": "Its trapped form is shallow in r²SCAN.", "r²SCAN": 0.66, "HSE06": 0.46, "DD-PBE0": 0.1, "HISS": 0.15, "HSE06, relaxed": 0.42}, {"member": "cell 8, site 85", "note": "Its trapped form is shallow in r²SCAN.", "r²SCAN": 0.76, "HSE06": 0.59, "DD-PBE0": 0.24, "HISS": 0.32, "HSE06, relaxed": 0.52}]}, {"quantity": "the formation energy at charge +1, in eV", "methods_and_checks": ["Plane-wave PAW DFT, in periodic amorphous cells of about 72 metal atoms that a learned potential quenched and r²SCAN relaxed. r²SCAN found the structures, and the hybrids are single points there. DD-PBE0 has 1/ε∞ of exact exchange, and HISS is a double range-separated hybrid. \"HSE06, relaxed\" is no single point, but has each structure converged again in HSE06. At each charge DFT relaxed starting structures about the site, and for a full shell that stayed there a learned potential proposed more. The lowest form at the site was taken, which needn't be the lowest in the cell. Where hops were searched, it then settled, step by step, into any lower minimum that it reaches with its electrons kept, either over less than 0.2 eV or, if that minimum is no hop away, by a way no higher than its lowest hop. Values are for the settled form unless they say otherwise. H was searched throughout one sphere, of radius 3.5 Å about an O, so its forms lie at different places. At +1 it's a hydroxyl. At −1 it was searched as H⁻ on metal, and separately as a hydroxyl beside two electrons that metals trap within 4.2 Å of the H, and a level takes the lower of those in each method unless it says otherwise. That second search mostly began by drawing two metals together as the O between them made way. It had no learned potential, hops or settling, so how fast its form arises is unknown, and charge 0 wasn't started from it. A formation energy has the Fermi level at the conduction edge, counts O from ½O₂ and H from ½H₂ at rest, and has Kumagai and Oba's correction for a charge's images. A level (q/q′) is the Fermi level at which those charges tie. Levels are counted from the same method's conduction edge in the perfect cell, with its atoms at rest, so a negative one is in the gap and a positive one in the band. A site that has no such form, as one that traps nothing, has no value. From each method's conduction edge, 29 levels lay on average 0.57 eV higher in r²SCAN than in the RPA with G₀W₀'s edge, and 0.40 higher in HSE06 (19 and 14% of G₀W₀'s gap). DD-PBE0's and HISS's differed from the RPA's by 2 and 5% of it (root mean squares), though their gaps are 17% wider. In a larger sample r²SCAN's offset from the RPA was about 60% greater in Ga₂O₃ than in In-rich films, and HSE06's 35% (from seven and eight levels), so both probably understate a fall in levels with Ga. Shallow forms may ionise in a larger cell, and are commonest in films with little Ga. We found no measured thermodynamic level or formation energy of this defect in an amorphous film, so those and their trends with composition are unchecked. r²SCAN and HSE06 make H a shallow donor in crystalline ZnO, In₂O₃ and β-Ga₂O₃, as H or muonium is observed to be, while DD-PBE0 and HISS put its (+1/−1) level 0.3 eV under β-Ga₂O₃'s conduction edge. In dense amorphous InGaZnO₄ each method makes the lowest H⁺ stabler than the lowest H⁻ up to the conduction edge, in all eight cells, and in HSE06 no neutral atom was stable at any of 58 sites, as measured carriers and muons imply. A hydroxyl beside two trapped electrons, which was searched after that check, is stabler than the cell's lowest H⁺ at the edge in one of them in DD-PBE0 and HISS, and in none in r²SCAN or HSE06. With no bar set, H⁻'s filled level there (at the 50 or so sites where it stood out from the valence band) was on average 27% shallower in HSE06 than a measured state that grows with H but may be OH's, and 3 to 6% deeper in HISS and DD-PBE0. Five of hydrogen's harmonic wavenumbers in crystalline ZnO and In₂O₃ were 5.3% from measured ones in r²SCAN (root mean square, with the stretches' anharmonicity taken out), which just misses our bar of 5%. HSE06's gap of amorphous InGaZnO₄ is 21% under measured ones, and DD-PBE0's and HISS's are 8 to 9% over."], "members": [{"member": "cell 1, site 154", "note": "Its own metals are In2Zn.", "r²SCAN": -0.95, "HSE06": -0.85, "DD-PBE0": -0.5, "HISS": -0.6, "HSE06, relaxed": -0.79}, {"member": "cell 1, site 157", "note": "Its own metals are InGa.", "r²SCAN": -1.24, "HSE06": -1.1, "DD-PBE0": -0.74, "HISS": -0.81, "HSE06, relaxed": -1.06}, {"member": "cell 1, site 159", "note": "Its own metals are In2Zn.", "r²SCAN": -0.66, "HSE06": -0.51, "DD-PBE0": -0.16, "HISS": -0.24, "HSE06, relaxed": -0.47}, {"member": "cell 1, site 94", "note": "Its own metals are In2.", "r²SCAN": -1.03, "HSE06": -0.89, "DD-PBE0": -0.53, "HISS": -0.6, "HSE06, relaxed": -0.84}, {"member": "cell 2, site 109", "note": "Its own metals are In2Ga.", "r²SCAN": -1.22, "HSE06": -1.13, "DD-PBE0": -0.78, "HISS": -0.91, "HSE06, relaxed": -1.09}, {"member": "cell 2, site 113", "note": "Its own metals are In2.", "r²SCAN": -0.69, "HSE06": -0.48, "DD-PBE0": -0.11, "HISS": -0.05, "HSE06, relaxed": -0.45}, {"member": "cell 2, site 170", "note": "Its own metals are InGa.", "r²SCAN": -0.9, "HSE06": -0.74, "DD-PBE0": -0.38, "HISS": -0.4, "HSE06, relaxed": -0.69}, {"member": "cell 2, site 82", "note": "Its own metals are GaZn.", "HSE06": -1.12, "DD-PBE0": -0.75, "HISS": -0.8, "HSE06, relaxed": -1.07}, {"member": "cell 3, site 118", "note": "Its own metals are InGa.", "r²SCAN": -1.32, "HSE06": -1.24, "DD-PBE0": -0.88, "HISS": -0.92, "HSE06, relaxed": -1.2}, {"member": "cell 3, site 121", "note": "Its own metals are In2Ga.", "r²SCAN": -0.88, "HSE06": -0.68, "DD-PBE0": -0.32, "HISS": -0.32, "HSE06, relaxed": -0.63}, {"member": "cell 3, site 129", "note": "Its own metals are GaZn2.", "r²SCAN": -1.02, "HSE06": -0.98, "DD-PBE0": -0.63, "HISS": -0.77, "HSE06, relaxed": -0.93}, {"member": "cell 3, site 141", "note": "Its own metals are In2Ga.", "r²SCAN": -0.52, "HSE06": -0.42, "DD-PBE0": -0.07, "HSE06, relaxed": -0.38}, {"member": "cell 4, site 122", "note": "Its own metals are In2Ga.", "r²SCAN": -1.25, "HSE06": -1.03, "DD-PBE0": -0.65, "HISS": -0.54, "HSE06, relaxed": -0.95}, {"member": "cell 4, site 166", "note": "Its own metals are In2Ga.", "r²SCAN": -0.76, "HSE06": -0.58, "DD-PBE0": -0.22, "HISS": -0.22, "HSE06, relaxed": -0.54}, {"member": "cell 4, site 167", "note": "Its own metals are Zn2.", "r²SCAN": -0.97, "HSE06": -0.79, "DD-PBE0": -0.42, "HISS": -0.38, "HSE06, relaxed": -0.71}, {"member": "cell 4, site 78", "note": "Its own metals are InZn.", "HSE06": -0.93, "DD-PBE0": -0.56, "HISS": -0.45, "HSE06, relaxed": -0.88}, {"member": "cell 5, site 109", "note": "Its own metals are In2.", "r²SCAN": -0.93, "HSE06": -0.84, "DD-PBE0": -0.5, "HISS": -0.6, "HSE06, relaxed": -0.83}, {"member": "cell 5, site 110", "note": "Its own metals are InGaZn.", "HSE06": -0.83, "DD-PBE0": -0.48, "HISS": -0.49, "HSE06, relaxed": -0.8}, {"member": "cell 5, site 117", "note": "Its own metals are In2.", "r²SCAN": -0.92, "HSE06": -0.65, "DD-PBE0": -0.28, "HISS": -0.2, "HSE06, relaxed": -0.63}, {"member": "cell 5, site 73", "note": "Its own metals are In2Ga.", "HSE06": -0.46, "DD-PBE0": -0.1, "HISS": -0.1, "HSE06, relaxed": -0.43}, {"member": "cell 6, site 108", "note": "Its own metals are In2Zn.", "r²SCAN": -1.06, "HSE06": -0.94, "DD-PBE0": -0.59, "HISS": -0.66, "HSE06, relaxed": -0.87}, {"member": "cell 6, site 118", "note": "Its own metals are In2Zn.", "HSE06": -0.79, "DD-PBE0": -0.43, "HISS": -0.44}, {"member": "cell 6, site 150", "note": "Its own metals are InGa.", "r²SCAN": -1.21, "HSE06": -1.16, "DD-PBE0": -0.81, "HISS": -0.97, "HSE06, relaxed": -1.09}, {"member": "cell 6, site 85", "note": "Its own metals are In3Zn.", "r²SCAN": -0.65, "HSE06": -0.51, "DD-PBE0": -0.15, "HISS": -0.16, "HSE06, relaxed": -0.44}, {"member": "cell 7, site 111", "note": "Its own metals are In2Ga.", "r²SCAN": -1.21, "HSE06": -1.02, "DD-PBE0": -0.66, "HSE06, relaxed": -0.98}, {"member": "cell 7, site 76", "note": "Its own metals are InGa.", "r²SCAN": -1.23, "DD-PBE0": -0.79, "HISS": -0.89, "HSE06, relaxed": -1.12}, {"member": "cell 7, site 78", "note": "Its own metals are InZn2.", "r²SCAN": -0.77, "HSE06": -0.62, "DD-PBE0": -0.26, "HISS": -0.27, "HSE06, relaxed": -0.59}, {"member": "cell 7, site 80", "note": "Its own metals are In2Ga.", "HSE06": -1.0, "HISS": -0.68, "HSE06, relaxed": -0.95}, {"member": "cell 8, site 107", "note": "Its own metals are GaZn.", "r²SCAN": -0.58, "HSE06": -0.5, "DD-PBE0": -0.15, "HISS": -0.22, "HSE06, relaxed": -0.46}, {"member": "cell 8, site 126", "note": "Its own metals are In4.", "r²SCAN": -1.04, "HSE06": -0.84, "DD-PBE0": -0.48, "HISS": -0.49, "HSE06, relaxed": -0.8}, {"member": "cell 8, site 129", "note": "Its own metals are GaZn.", "r²SCAN": -0.79, "HSE06": -0.63, "DD-PBE0": -0.26, "HISS": -0.22, "HSE06, relaxed": -0.59}, {"member": "cell 8, site 85", "note": "Its own metals are In3.", "r²SCAN": -0.91, "HSE06": -0.78, "DD-PBE0": -0.42, "HISS": -0.46}]}, {"quantity": "the formation energy at charge −1, in eV", "methods_and_checks": ["Plane-wave PAW DFT, in periodic amorphous cells of about 72 metal atoms that a learned potential quenched and r²SCAN relaxed. r²SCAN found the structures, and the hybrids are single points there. DD-PBE0 has 1/ε∞ of exact exchange, and HISS is a double range-separated hybrid. \"HSE06, relaxed\" is no single point, but has each structure converged again in HSE06. At each charge DFT relaxed starting structures about the site, and for a full shell that stayed there a learned potential proposed more. The lowest form at the site was taken, which needn't be the lowest in the cell. Where hops were searched, it then settled, step by step, into any lower minimum that it reaches with its electrons kept, either over less than 0.2 eV or, if that minimum is no hop away, by a way no higher than its lowest hop. Values are for the settled form unless they say otherwise. H was searched throughout one sphere, of radius 3.5 Å about an O, so its forms lie at different places. At +1 it's a hydroxyl. At −1 it was searched as H⁻ on metal, and separately as a hydroxyl beside two electrons that metals trap within 4.2 Å of the H, and a level takes the lower of those in each method unless it says otherwise. That second search mostly began by drawing two metals together as the O between them made way. It had no learned potential, hops or settling, so how fast its form arises is unknown, and charge 0 wasn't started from it. A formation energy has the Fermi level at the conduction edge, counts O from ½O₂ and H from ½H₂ at rest, and has Kumagai and Oba's correction for a charge's images. A level (q/q′) is the Fermi level at which those charges tie. Levels are counted from the same method's conduction edge in the perfect cell, with its atoms at rest, so a negative one is in the gap and a positive one in the band. A site that has no such form, as one that traps nothing, has no value. From each method's conduction edge, 29 levels lay on average 0.57 eV higher in r²SCAN than in the RPA with G₀W₀'s edge, and 0.40 higher in HSE06 (19 and 14% of G₀W₀'s gap). DD-PBE0's and HISS's differed from the RPA's by 2 and 5% of it (root mean squares), though their gaps are 17% wider. In a larger sample r²SCAN's offset from the RPA was about 60% greater in Ga₂O₃ than in In-rich films, and HSE06's 35% (from seven and eight levels), so both probably understate a fall in levels with Ga. Shallow forms may ionise in a larger cell, and are commonest in films with little Ga. We found no measured thermodynamic level or formation energy of this defect in an amorphous film, so those and their trends with composition are unchecked. r²SCAN and HSE06 make H a shallow donor in crystalline ZnO, In₂O₃ and β-Ga₂O₃, as H or muonium is observed to be, while DD-PBE0 and HISS put its (+1/−1) level 0.3 eV under β-Ga₂O₃'s conduction edge. In dense amorphous InGaZnO₄ each method makes the lowest H⁺ stabler than the lowest H⁻ up to the conduction edge, in all eight cells, and in HSE06 no neutral atom was stable at any of 58 sites, as measured carriers and muons imply. A hydroxyl beside two trapped electrons, which was searched after that check, is stabler than the cell's lowest H⁺ at the edge in one of them in DD-PBE0 and HISS, and in none in r²SCAN or HSE06. With no bar set, H⁻'s filled level there (at the 50 or so sites where it stood out from the valence band) was on average 27% shallower in HSE06 than a measured state that grows with H but may be OH's, and 3 to 6% deeper in HISS and DD-PBE0. Five of hydrogen's harmonic wavenumbers in crystalline ZnO and In₂O₃ were 5.3% from measured ones in r²SCAN (root mean square, with the stretches' anharmonicity taken out), which just misses our bar of 5%. HSE06's gap of amorphous InGaZnO₄ is 21% under measured ones, and DD-PBE0's and HISS's are 8 to 9% over."], "members": [{"member": "cell 1, site 154", "r²SCAN": 0.94, "HSE06": 0.7, "DD-PBE0": 0.35, "HISS": 0.53, "HSE06, relaxed": 0.67}, {"member": "cell 1, site 157", "HSE06": -0.06, "DD-PBE0": -0.42, "HISS": -0.29, "HSE06, relaxed": -0.11}, {"member": "cell 1, site 159", "r²SCAN": 1.2, "HSE06": 0.91, "DD-PBE0": 0.55, "HISS": 0.63}, {"member": "cell 1, site 94", "note": "Its trapped form is shallow in r²SCAN.", "r²SCAN": 0.5, "HSE06": 0.18, "DD-PBE0": -0.19, "HISS": -0.17, "HSE06, relaxed": 0.15}, {"member": "cell 2, site 109", "note": "Its trapped form is shallow in r²SCAN.", "r²SCAN": 0.58, "HSE06": 0.34, "DD-PBE0": 0.0, "HISS": 0.16, "HSE06, relaxed": 0.28}, {"member": "cell 2, site 113", "r²SCAN": 0.22, "HSE06": -0.04, "DD-PBE0": -0.4, "HISS": -0.28, "HSE06, relaxed": -0.08}, {"member": "cell 2, site 170", "r²SCAN": 0.57, "HSE06": 0.51, "DD-PBE0": 0.18, "HISS": 0.52, "HSE06, relaxed": 0.39}, {"member": "cell 2, site 82", "note": "Its trapped form is shallow in r²SCAN.", "r²SCAN": 0.65, "HSE06": 0.55, "DD-PBE0": 0.21, "HISS": 0.42, "HSE06, relaxed": 0.5}, {"member": "cell 3, site 118", "note": "Its trapped form is shallow in r²SCAN.", "r²SCAN": 0.87, "HSE06": 0.53, "DD-PBE0": 0.16, "HISS": 0.19, "HSE06, relaxed": 0.48}, {"member": "cell 3, site 121", "note": "Its trapped form is shallow in r²SCAN.", "r²SCAN": 1.1, "DD-PBE0": 0.62, "HISS": 0.82, "HSE06, relaxed": 0.9}, {"member": "cell 3, site 129", "note": "Its trapped form is shallow in r²SCAN.", "r²SCAN": 0.99, "DD-PBE0": 0.37, "HISS": 0.45, "HSE06, relaxed": 0.66}, {"member": "cell 3, site 141", "note": "Its trapped form is shallow in r²SCAN.", "HSE06": 0.85, "DD-PBE0": 0.49, "HISS": 0.53, "HSE06, relaxed": 0.77}, {"member": "cell 4, site 122", "r²SCAN": 1.16, "HSE06": 0.88, "DD-PBE0": 0.49, "HISS": 0.39, "HSE06, relaxed": 0.81}, {"member": "cell 4, site 166", "note": "Its trapped form is shallow in r²SCAN.", "r²SCAN": 0.48, "HSE06": 0.23, "DD-PBE0": -0.14, "HISS": -0.19, "HSE06, relaxed": 0.16}, {"member": "cell 4, site 167", "r²SCAN": 1.68, "HSE06": 1.52, "DD-PBE0": 1.13, "HISS": 1.09, "HSE06, relaxed": 1.46}, {"member": "cell 4, site 78", "r²SCAN": 1.26, "DD-PBE0": 0.58, "HISS": 0.44, "HSE06, relaxed": 0.91}, {"member": "cell 5, site 109", "note": "Its trapped form is shallow in r²SCAN.", "r²SCAN": 0.85, "HSE06": 0.59, "DD-PBE0": 0.23, "HISS": 0.24, "HSE06, relaxed": 0.56}, {"member": "cell 5, site 110", "note": "Its trapped form is shallow in r²SCAN.", "r²SCAN": 0.98, "HSE06": 0.92, "DD-PBE0": 0.61, "HISS": 0.91, "HSE06, relaxed": 0.85}, {"member": "cell 5, site 117", "note": "Its trapped form is shallow in r²SCAN.", "r²SCAN": 0.79, "HSE06": 0.6, "DD-PBE0": 0.27, "HISS": 0.4, "HSE06, relaxed": 0.55}, {"member": "cell 5, site 73", "r²SCAN": 1.26, "HSE06": 1.18, "DD-PBE0": 0.82, "HISS": 1.02, "HSE06, relaxed": 1.13}, {"member": "cell 6, site 108", "r²SCAN": 0.86, "HSE06": 0.83, "DD-PBE0": 0.47, "HISS": 0.44, "HSE06, relaxed": 0.76}, {"member": "cell 6, site 118", "r²SCAN": 1.04, "HSE06": 1.01, "DD-PBE0": 0.67, "HISS": 0.79, "HSE06, relaxed": 0.97}, {"member": "cell 6, site 150", "note": "Its trapped form is shallow in r²SCAN.", "r²SCAN": 0.32, "HSE06": 0.03, "DD-PBE0": -0.31, "HISS": -0.18, "HSE06, relaxed": -0.02}, {"member": "cell 6, site 85", "note": "Its trapped form is shallow in r²SCAN.", "r²SCAN": 0.93, "HSE06": 0.72, "DD-PBE0": 0.39, "HISS": 0.68, "HSE06, relaxed": 0.65}, {"member": "cell 7, site 111", "r²SCAN": 0.88, "HSE06": 0.6, "DD-PBE0": 0.23, "HISS": 0.23, "HSE06, relaxed": 0.49}, {"member": "cell 7, site 76", "r²SCAN": 0.43, "HSE06": 0.09, "DD-PBE0": -0.29, "HISS": -0.35, "HSE06, relaxed": 0.04}, {"member": "cell 7, site 78", "r²SCAN": 1.22, "HSE06": 0.99, "DD-PBE0": 0.61, "HISS": 0.52}, {"member": "cell 7, site 80", "r²SCAN": 0.36, "HSE06": 0.05, "DD-PBE0": -0.32, "HISS": -0.34, "HSE06, relaxed": 0.0}, {"member": "cell 8, site 107", "r²SCAN": 0.41, "HSE06": 0.18, "DD-PBE0": -0.19, "HISS": -0.06, "HSE06, relaxed": 0.14}, {"member": "cell 8, site 126", "r²SCAN": 0.84, "HSE06": 0.66, "DD-PBE0": 0.3, "HISS": 0.44, "HSE06, relaxed": 0.63}, {"member": "cell 8, site 129", "note": "Its trapped form is shallow in r²SCAN.", "r²SCAN": 0.52, "HSE06": 0.29, "DD-PBE0": -0.06, "HISS": 0.09, "HSE06, relaxed": 0.24}, {"member": "cell 8, site 85", "note": "Its trapped form is shallow in r²SCAN.", "r²SCAN": 0.56, "HSE06": 0.34, "DD-PBE0": -0.01, "HISS": 0.12, "HSE06, relaxed": 0.25}]}, {"quantity": "the level (+1/−1) from the conduction edge with H⁻ alone at −1, in eV", "methods_and_checks": ["Plane-wave PAW DFT, in periodic amorphous cells of about 72 metal atoms that a learned potential quenched and r²SCAN relaxed. r²SCAN found the structures, and the hybrids are single points there. DD-PBE0 has 1/ε∞ of exact exchange, and HISS is a double range-separated hybrid. \"HSE06, relaxed\" is no single point, but has each structure converged again in HSE06. At each charge DFT relaxed starting structures about the site, and for a full shell that stayed there a learned potential proposed more. The lowest form at the site was taken, which needn't be the lowest in the cell. Where hops were searched, it then settled, step by step, into any lower minimum that it reaches with its electrons kept, either over less than 0.2 eV or, if that minimum is no hop away, by a way no higher than its lowest hop. Values are for the settled form unless they say otherwise. H was searched throughout one sphere, of radius 3.5 Å about an O, so its forms lie at different places. At +1 it's a hydroxyl. At −1 it was searched as H⁻ on metal, and separately as a hydroxyl beside two electrons that metals trap within 4.2 Å of the H, and a level takes the lower of those in each method unless it says otherwise. That second search mostly began by drawing two metals together as the O between them made way. It had no learned potential, hops or settling, so how fast its form arises is unknown, and charge 0 wasn't started from it. A formation energy has the Fermi level at the conduction edge, counts O from ½O₂ and H from ½H₂ at rest, and has Kumagai and Oba's correction for a charge's images. A level (q/q′) is the Fermi level at which those charges tie. Levels are counted from the same method's conduction edge in the perfect cell, with its atoms at rest, so a negative one is in the gap and a positive one in the band. A site that has no such form, as one that traps nothing, has no value. From each method's conduction edge, 29 levels lay on average 0.57 eV higher in r²SCAN than in the RPA with G₀W₀'s edge, and 0.40 higher in HSE06 (19 and 14% of G₀W₀'s gap). DD-PBE0's and HISS's differed from the RPA's by 2 and 5% of it (root mean squares), though their gaps are 17% wider. In a larger sample r²SCAN's offset from the RPA was about 60% greater in Ga₂O₃ than in In-rich films, and HSE06's 35% (from seven and eight levels), so both probably understate a fall in levels with Ga. Shallow forms may ionise in a larger cell, and are commonest in films with little Ga. We found no measured thermodynamic level or formation energy of this defect in an amorphous film, so those and their trends with composition are unchecked. r²SCAN and HSE06 make H a shallow donor in crystalline ZnO, In₂O₃ and β-Ga₂O₃, as H or muonium is observed to be, while DD-PBE0 and HISS put its (+1/−1) level 0.3 eV under β-Ga₂O₃'s conduction edge. In dense amorphous InGaZnO₄ each method makes the lowest H⁺ stabler than the lowest H⁻ up to the conduction edge, in all eight cells, and in HSE06 no neutral atom was stable at any of 58 sites, as measured carriers and muons imply. A hydroxyl beside two trapped electrons, which was searched after that check, is stabler than the cell's lowest H⁺ at the edge in one of them in DD-PBE0 and HISS, and in none in r²SCAN or HSE06. With no bar set, H⁻'s filled level there (at the 50 or so sites where it stood out from the valence band) was on average 27% shallower in HSE06 than a measured state that grows with H but may be OH's, and 3 to 6% deeper in HISS and DD-PBE0. Five of hydrogen's harmonic wavenumbers in crystalline ZnO and In₂O₃ were 5.3% from measured ones in r²SCAN (root mean square, with the stretches' anharmonicity taken out), which just misses our bar of 5%. HSE06's gap of amorphous InGaZnO₄ is 21% under measured ones, and DD-PBE0's and HISS's are 8 to 9% over."], "members": [{"member": "cell 1, site 154", "r²SCAN": 1.12, "DD-PBE0": 0.59, "HISS": 0.61, "HSE06, relaxed": 0.91}, {"member": "cell 1, site 157", "r²SCAN": 1.07, "HSE06": 0.89, "DD-PBE0": 0.52, "HISS": 0.51, "HSE06, relaxed": 0.86}, {"member": "cell 1, site 159", "r²SCAN": 1.01, "HSE06": 0.83, "DD-PBE0": 0.46, "HISS": 0.47, "HSE06, relaxed": 0.78}, {"member": "cell 1, site 94", "r²SCAN": 1.16, "HSE06": 0.97, "DD-PBE0": 0.6, "HISS": 0.61, "HSE06, relaxed": 0.93}, {"member": "cell 2, site 109", "r²SCAN": 1.43, "HSE06": 1.36, "DD-PBE0": 1.01, "HISS": 1.15}, {"member": "cell 2, site 113", "r²SCAN": 1.23, "HSE06": 1.07, "DD-PBE0": 0.7, "HISS": 0.74, "HSE06, relaxed": 1.03}, {"member": "cell 2, site 170", "r²SCAN": 0.98, "HSE06": 0.93, "DD-PBE0": 0.57, "HISS": 0.66, "HSE06, relaxed": 0.89}, {"member": "cell 2, site 82", "r²SCAN": 1.32, "HSE06": 1.23, "DD-PBE0": 0.86, "HISS": 0.9}, {"member": "cell 3, site 118", "r²SCAN": 1.38, "HSE06": 1.25, "DD-PBE0": 0.89, "HISS": 0.92, "HSE06, relaxed": 1.2}, {"member": "cell 3, site 121", "r²SCAN": 1.4, "HSE06": 1.23, "DD-PBE0": 0.87, "HISS": 0.87}, {"member": "cell 3, site 129", "r²SCAN": 1.11, "HSE06": 1.0, "DD-PBE0": 0.63, "HISS": 0.63, "HSE06, relaxed": 0.95}, {"member": "cell 3, site 141", "HSE06": 0.81, "DD-PBE0": 0.45, "HISS": 0.44, "HSE06, relaxed": 0.77}, {"member": "cell 4, site 122", "r²SCAN": 1.43, "HSE06": 1.26, "DD-PBE0": 0.88, "HISS": 0.82}, {"member": "cell 4, site 166", "r²SCAN": 0.88, "HSE06": 0.69, "DD-PBE0": 0.31, "HISS": 0.26, "HSE06, relaxed": 0.63}, {"member": "cell 4, site 167", "r²SCAN": 1.33, "HSE06": 1.15, "DD-PBE0": 0.78, "HISS": 0.74, "HSE06, relaxed": 1.09}, {"member": "cell 4, site 78", "r²SCAN": 1.23, "HSE06": 0.95, "DD-PBE0": 0.57, "HISS": 0.45, "HSE06, relaxed": 0.89}, {"member": "cell 5, site 109", "r²SCAN": 1.07, "HSE06": 0.97, "DD-PBE0": 0.61, "HISS": 0.68, "HSE06, relaxed": 0.94}, {"member": "cell 5, site 110", "r²SCAN": 1.35, "HSE06": 1.21, "DD-PBE0": 0.85, "HISS": 0.84, "HSE06, relaxed": 1.18}, {"member": "cell 5, site 117", "r²SCAN": 1.33, "DD-PBE0": 0.76, "HSE06, relaxed": 1.11}, {"member": "cell 5, site 73", "HSE06": 1.02, "DD-PBE0": 0.65, "HISS": 0.61, "HSE06, relaxed": 0.99}, {"member": "cell 6, site 108", "r²SCAN": 1.05, "HSE06": 0.9, "DD-PBE0": 0.53, "HISS": 0.55, "HSE06, relaxed": 0.84}, {"member": "cell 6, site 118", "r²SCAN": 1.06, "HSE06": 0.94, "DD-PBE0": 0.57, "HISS": 0.62, "HSE06, relaxed": 0.89}, {"member": "cell 6, site 150", "r²SCAN": 1.24, "HSE06": 1.12, "DD-PBE0": 0.76, "HISS": 0.84, "HSE06, relaxed": 1.08}, {"member": "cell 6, site 85", "r²SCAN": 1.08, "HSE06": 0.9, "DD-PBE0": 0.53, "HISS": 0.53, "HSE06, relaxed": 0.85}, {"member": "cell 7, site 111", "r²SCAN": 1.5, "HSE06": 1.36, "DD-PBE0": 0.99, "HISS": 1.01, "HSE06, relaxed": 1.33}, {"member": "cell 7, site 76", "HSE06": 1.07, "DD-PBE0": 0.7, "HISS": 0.72, "HSE06, relaxed": 1.05}, {"member": "cell 7, site 78", "r²SCAN": 1.0, "HSE06": 0.81, "DD-PBE0": 0.43, "HISS": 0.4, "HSE06, relaxed": 0.78}, {"member": "cell 7, site 80", "r²SCAN": 1.03, "HSE06": 0.89, "DD-PBE0": 0.52, "HISS": 0.48, "HSE06, relaxed": 0.85}, {"member": "cell 8, site 107", "r²SCAN": 0.91, "HSE06": 0.82, "DD-PBE0": 0.46, "HISS": 0.5, "HSE06, relaxed": 0.78}, {"member": "cell 8, site 126", "r²SCAN": 1.22, "HSE06": 1.08, "DD-PBE0": 0.71, "HSE06, relaxed": 1.04}, {"member": "cell 8, site 129", "r²SCAN": 1.28, "HSE06": 1.11, "HISS": 0.72, "HSE06, relaxed": 1.06}, {"member": "cell 8, site 85", "r²SCAN": 1.24, "HSE06": 1.04, "DD-PBE0": 0.67, "HISS": 0.62, "HSE06, relaxed": 1.0}]}, {"quantity": "the formation energy at charge −1 with H⁻ alone, in eV", "methods_and_checks": ["Plane-wave PAW DFT, in periodic amorphous cells of about 72 metal atoms that a learned potential quenched and r²SCAN relaxed. r²SCAN found the structures, and the hybrids are single points there. DD-PBE0 has 1/ε∞ of exact exchange, and HISS is a double range-separated hybrid. \"HSE06, relaxed\" is no single point, but has each structure converged again in HSE06. At each charge DFT relaxed starting structures about the site, and for a full shell that stayed there a learned potential proposed more. The lowest form at the site was taken, which needn't be the lowest in the cell. Where hops were searched, it then settled, step by step, into any lower minimum that it reaches with its electrons kept, either over less than 0.2 eV or, if that minimum is no hop away, by a way no higher than its lowest hop. Values are for the settled form unless they say otherwise. H was searched throughout one sphere, of radius 3.5 Å about an O, so its forms lie at different places. At +1 it's a hydroxyl. At −1 it was searched as H⁻ on metal, and separately as a hydroxyl beside two electrons that metals trap within 4.2 Å of the H, and a level takes the lower of those in each method unless it says otherwise. That second search mostly began by drawing two metals together as the O between them made way. It had no learned potential, hops or settling, so how fast its form arises is unknown, and charge 0 wasn't started from it. A formation energy has the Fermi level at the conduction edge, counts O from ½O₂ and H from ½H₂ at rest, and has Kumagai and Oba's correction for a charge's images. A level (q/q′) is the Fermi level at which those charges tie. Levels are counted from the same method's conduction edge in the perfect cell, with its atoms at rest, so a negative one is in the gap and a positive one in the band. A site that has no such form, as one that traps nothing, has no value. From each method's conduction edge, 29 levels lay on average 0.57 eV higher in r²SCAN than in the RPA with G₀W₀'s edge, and 0.40 higher in HSE06 (19 and 14% of G₀W₀'s gap). DD-PBE0's and HISS's differed from the RPA's by 2 and 5% of it (root mean squares), though their gaps are 17% wider. In a larger sample r²SCAN's offset from the RPA was about 60% greater in Ga₂O₃ than in In-rich films, and HSE06's 35% (from seven and eight levels), so both probably understate a fall in levels with Ga. Shallow forms may ionise in a larger cell, and are commonest in films with little Ga. We found no measured thermodynamic level or formation energy of this defect in an amorphous film, so those and their trends with composition are unchecked. r²SCAN and HSE06 make H a shallow donor in crystalline ZnO, In₂O₃ and β-Ga₂O₃, as H or muonium is observed to be, while DD-PBE0 and HISS put its (+1/−1) level 0.3 eV under β-Ga₂O₃'s conduction edge. In dense amorphous InGaZnO₄ each method makes the lowest H⁺ stabler than the lowest H⁻ up to the conduction edge, in all eight cells, and in HSE06 no neutral atom was stable at any of 58 sites, as measured carriers and muons imply. A hydroxyl beside two trapped electrons, which was searched after that check, is stabler than the cell's lowest H⁺ at the edge in one of them in DD-PBE0 and HISS, and in none in r²SCAN or HSE06. With no bar set, H⁻'s filled level there (at the 50 or so sites where it stood out from the valence band) was on average 27% shallower in HSE06 than a measured state that grows with H but may be OH's, and 3 to 6% deeper in HISS and DD-PBE0. Five of hydrogen's harmonic wavenumbers in crystalline ZnO and In₂O₃ were 5.3% from measured ones in r²SCAN (root mean square, with the stretches' anharmonicity taken out), which just misses our bar of 5%. HSE06's gap of amorphous InGaZnO₄ is 21% under measured ones, and DD-PBE0's and HISS's are 8 to 9% over."], "members": [{"member": "cell 1, site 154", "note": "Its own metals are InZn.", "r²SCAN": 1.29, "HSE06": 1.06, "DD-PBE0": 0.67, "HISS": 0.61, "HSE06, relaxed": 1.02}, {"member": "cell 1, site 157", "note": "Its own metals are In.", "r²SCAN": 0.91, "HSE06": 0.69, "DD-PBE0": 0.3, "HISS": 0.21, "HSE06, relaxed": 0.65}, {"member": "cell 1, site 159", "note": "Its own metals are In2.", "r²SCAN": 1.36, "HSE06": 1.15, "DD-PBE0": 0.77, "HISS": 0.71, "HSE06, relaxed": 1.1}, {"member": "cell 1, site 94", "note": "Its own metals are InZn.", "r²SCAN": 1.29, "HSE06": 1.06, "DD-PBE0": 0.67, "HISS": 0.61, "HSE06, relaxed": 1.02}, {"member": "cell 2, site 109", "note": "Its own metals are In2.", "r²SCAN": 1.64, "HSE06": 1.59, "DD-PBE0": 1.23, "HISS": 1.38}, {"member": "cell 2, site 113", "note": "Its own metals are InGa.", "r²SCAN": 1.77, "HSE06": 1.66, "DD-PBE0": 1.3, "HISS": 1.42, "HSE06, relaxed": 1.62}, {"member": "cell 2, site 170", "note": "Its own metals are Ga.", "r²SCAN": 1.07, "HSE06": 1.12, "DD-PBE0": 0.76, "HISS": 0.91, "HSE06, relaxed": 1.09}, {"member": "cell 2, site 82", "note": "Its own metals are In2.", "r²SCAN": 1.44, "HSE06": 1.35, "DD-PBE0": 0.97, "HISS": 1.01, "HSE06, relaxed": 1.31}, {"member": "cell 3, site 118", "note": "Its own metals are InGa.", "r²SCAN": 1.43, "HSE06": 1.26, "DD-PBE0": 0.89, "HISS": 0.92, "HSE06, relaxed": 1.2}, {"member": "cell 3, site 121", "note": "Its own metals are GaZn.", "r²SCAN": 1.91, "HSE06": 1.78, "DD-PBE0": 1.41, "HISS": 1.42, "HSE06, relaxed": 1.75}, {"member": "cell 3, site 129", "note": "Its own metals are InGa.", "r²SCAN": 1.2, "HSE06": 1.02, "DD-PBE0": 0.63, "HISS": 0.49, "HSE06, relaxed": 0.97}, {"member": "cell 3, site 141", "note": "Its own metals are In2.", "r²SCAN": 1.4, "HSE06": 1.21, "DD-PBE0": 0.83, "HISS": 0.76, "HSE06, relaxed": 1.16}, {"member": "cell 4, site 122", "note": "Its own metals are In2.", "r²SCAN": 1.61, "HSE06": 1.49, "DD-PBE0": 1.11, "HISS": 1.11, "HSE06, relaxed": 1.42}, {"member": "cell 4, site 166", "note": "Its own metals are Ga.", "r²SCAN": 0.99, "HSE06": 0.79, "DD-PBE0": 0.41, "HISS": 0.3}, {"member": "cell 4, site 167", "note": "Its own metals are In.", "r²SCAN": 1.68, "HSE06": 1.52, "DD-PBE0": 1.13, "HISS": 1.09, "HSE06, relaxed": 1.46}, {"member": "cell 4, site 78", "note": "Its own metals are InGaZn.", "r²SCAN": 1.26, "DD-PBE0": 0.58, "HISS": 0.44, "HSE06, relaxed": 0.91}, {"member": "cell 5, site 109", "note": "Its own metals are In2Ga.", "r²SCAN": 1.21, "HSE06": 1.09, "DD-PBE0": 0.72, "HISS": 0.75, "HSE06, relaxed": 1.06}, {"member": "cell 5, site 110", "note": "Its own metals are In2.", "r²SCAN": 1.74, "HSE06": 1.59, "DD-PBE0": 1.22, "HSE06, relaxed": 1.57}, {"member": "cell 5, site 117", "note": "Its own metals are Ga2.", "r²SCAN": 1.74, "HSE06": 1.62, "DD-PBE0": 1.25, "HISS": 1.26, "HSE06, relaxed": 1.59}, {"member": "cell 5, site 73", "note": "Its own metals are GaZn.", "r²SCAN": 1.69, "HSE06": 1.58, "DD-PBE0": 1.2, "HISS": 1.12, "HSE06, relaxed": 1.54}, {"member": "cell 6, site 108", "note": "Its own metals are InZn.", "r²SCAN": 1.05, "HSE06": 0.85, "DD-PBE0": 0.47, "HISS": 0.44, "HSE06, relaxed": 0.82}, {"member": "cell 6, site 118", "note": "Its own metals are InZn.", "r²SCAN": 1.16, "HSE06": 1.09, "DD-PBE0": 0.72, "HISS": 0.79, "HSE06, relaxed": 1.06}, {"member": "cell 6, site 150", "note": "Its own metals are In2.", "r²SCAN": 1.27, "HSE06": 1.09, "DD-PBE0": 0.71, "HISS": 0.71, "HSE06, relaxed": 1.07}, {"member": "cell 6, site 85", "note": "Its own metals are InZn.", "r²SCAN": 1.51, "HSE06": 1.29, "DD-PBE0": 0.91, "HISS": 0.89, "HSE06, relaxed": 1.26}, {"member": "cell 7, site 111", "note": "Its own metals are In.", "r²SCAN": 1.8, "HSE06": 1.7, "DD-PBE0": 1.33, "HISS": 1.39, "HSE06, relaxed": 1.67}, {"member": "cell 7, site 76", "note": "Its own metals are In2.", "r²SCAN": 1.16, "HSE06": 1.0, "DD-PBE0": 0.61, "HISS": 0.55, "HSE06, relaxed": 0.98}, {"member": "cell 7, site 78", "note": "Its own metals are InZn.", "r²SCAN": 1.22, "HSE06": 0.99, "DD-PBE0": 0.61, "HISS": 0.52}, {"member": "cell 7, site 80", "note": "Its own metals are InGa.", "r²SCAN": 0.9, "HSE06": 0.79, "DD-PBE0": 0.4, "HISS": 0.28, "HSE06, relaxed": 0.76}, {"member": "cell 8, site 107", "note": "Its own metals are Zn2.", "r²SCAN": 1.24, "DD-PBE0": 0.77, "HISS": 0.77, "HSE06, relaxed": 1.1}, {"member": "cell 8, site 126", "note": "Its own metals are In2.", "r²SCAN": 1.39, "HSE06": 1.31, "DD-PBE0": 0.94, "HISS": 0.98, "HSE06, relaxed": 1.27}, {"member": "cell 8, site 129", "note": "Its own metals are In2.", "r²SCAN": 1.77, "HSE06": 1.59, "DD-PBE0": 1.21, "HISS": 1.23, "HSE06, relaxed": 1.54}, {"member": "cell 8, site 85", "note": "Its own metals are InZn.", "r²SCAN": 1.57, "HSE06": 1.31, "DD-PBE0": 0.92, "HISS": 0.78, "HSE06, relaxed": 1.27}]}, {"quantity": "the energy at charge −1 of the hydroxyl beside trapped electrons, over H⁻'s, in eV", "methods_and_checks": ["Plane-wave PAW DFT, in periodic amorphous cells of about 72 metal atoms that a learned potential quenched and r²SCAN relaxed. r²SCAN found the structures, and the hybrids are single points there. DD-PBE0 has 1/ε∞ of exact exchange, and HISS is a double range-separated hybrid. \"HSE06, relaxed\" is no single point, but has each structure converged again in HSE06. At each charge DFT relaxed starting structures about the site, and for a full shell that stayed there a learned potential proposed more. The lowest form at the site was taken, which needn't be the lowest in the cell. Where hops were searched, it then settled, step by step, into any lower minimum that it reaches with its electrons kept, either over less than 0.2 eV or, if that minimum is no hop away, by a way no higher than its lowest hop. Values are for the settled form unless they say otherwise. H was searched throughout one sphere, of radius 3.5 Å about an O, so its forms lie at different places. At +1 it's a hydroxyl. At −1 it was searched as H⁻ on metal, and separately as a hydroxyl beside two electrons that metals trap within 4.2 Å of the H, and a level takes the lower of those in each method unless it says otherwise. That second search mostly began by drawing two metals together as the O between them made way. It had no learned potential, hops or settling, so how fast its form arises is unknown, and charge 0 wasn't started from it. A formation energy has the Fermi level at the conduction edge, counts O from ½O₂ and H from ½H₂ at rest, and has Kumagai and Oba's correction for a charge's images. A level (q/q′) is the Fermi level at which those charges tie. Levels are counted from the same method's conduction edge in the perfect cell, with its atoms at rest, so a negative one is in the gap and a positive one in the band. A site that has no such form, as one that traps nothing, has no value. From each method's conduction edge, 29 levels lay on average 0.57 eV higher in r²SCAN than in the RPA with G₀W₀'s edge, and 0.40 higher in HSE06 (19 and 14% of G₀W₀'s gap). DD-PBE0's and HISS's differed from the RPA's by 2 and 5% of it (root mean squares), though their gaps are 17% wider. In a larger sample r²SCAN's offset from the RPA was about 60% greater in Ga₂O₃ than in In-rich films, and HSE06's 35% (from seven and eight levels), so both probably understate a fall in levels with Ga. Shallow forms may ionise in a larger cell, and are commonest in films with little Ga. We found no measured thermodynamic level or formation energy of this defect in an amorphous film, so those and their trends with composition are unchecked. r²SCAN and HSE06 make H a shallow donor in crystalline ZnO, In₂O₃ and β-Ga₂O₃, as H or muonium is observed to be, while DD-PBE0 and HISS put its (+1/−1) level 0.3 eV under β-Ga₂O₃'s conduction edge. In dense amorphous InGaZnO₄ each method makes the lowest H⁺ stabler than the lowest H⁻ up to the conduction edge, in all eight cells, and in HSE06 no neutral atom was stable at any of 58 sites, as measured carriers and muons imply. A hydroxyl beside two trapped electrons, which was searched after that check, is stabler than the cell's lowest H⁺ at the edge in one of them in DD-PBE0 and HISS, and in none in r²SCAN or HSE06. With no bar set, H⁻'s filled level there (at the 50 or so sites where it stood out from the valence band) was on average 27% shallower in HSE06 than a measured state that grows with H but may be OH's, and 3 to 6% deeper in HISS and DD-PBE0. Five of hydrogen's harmonic wavenumbers in crystalline ZnO and In₂O₃ were 5.3% from measured ones in r²SCAN (root mean square, with the stretches' anharmonicity taken out), which just misses our bar of 5%. HSE06's gap of amorphous InGaZnO₄ is 21% under measured ones, and DD-PBE0's and HISS's are 8 to 9% over."], "members": [{"member": "cell 1, site 154", "r²SCAN": -0.35, "HSE06": -0.36, "DD-PBE0": -0.33, "HISS": -0.08, "HSE06, relaxed": -0.35}, {"member": "cell 1, site 157", "r²SCAN": -0.77, "HSE06": -0.75, "DD-PBE0": -0.72, "HISS": -0.5, "HSE06, relaxed": -0.76}, {"member": "cell 1, site 159", "r²SCAN": -0.16, "HSE06": -0.24, "DD-PBE0": -0.22, "HISS": -0.08}, {"member": "cell 1, site 94", "note": "Its trapped form is shallow in r²SCAN.", "r²SCAN": -0.79, "HSE06": -0.88, "DD-PBE0": -0.86, "HISS": -0.78, "HSE06, relaxed": -0.87}, {"member": "cell 2, site 109", "note": "Its trapped form is shallow in r²SCAN.", "r²SCAN": -1.06, "HSE06": -1.26, "DD-PBE0": -1.23, "HISS": -1.22}, {"member": "cell 2, site 113", "r²SCAN": -1.55, "HSE06": -1.71, "DD-PBE0": -1.7, "HISS": -1.69, "HSE06, relaxed": -1.7}, {"member": "cell 2, site 170", "r²SCAN": -0.5, "HSE06": -0.61, "DD-PBE0": -0.58, "HISS": -0.4, "HSE06, relaxed": -0.69}, {"member": "cell 2, site 82", "note": "Its trapped form is shallow in r²SCAN.", "r²SCAN": -0.79, "HSE06": -0.8, "DD-PBE0": -0.76, "HISS": -0.58, "HSE06, relaxed": -0.81}, {"member": "cell 3, site 118", "note": "Its trapped form is shallow in r²SCAN.", "r²SCAN": -0.57, "HSE06": -0.74}, {"member": "cell 3, site 121", "note": "Its trapped form is shallow in r²SCAN.", "r²SCAN": -0.8, "HSE06": -0.82, "DD-PBE0": -0.79, "HISS": -0.6, "HSE06, relaxed": -0.85}, {"member": "cell 3, site 129", "note": "Its trapped form is shallow in r²SCAN.", "r²SCAN": -0.2, "HSE06": -0.29, "DD-PBE0": -0.26, "HISS": -0.05, "HSE06, relaxed": -0.31}, {"member": "cell 3, site 141", "note": "Its trapped form is shallow in r²SCAN.", "r²SCAN": -0.25, "HSE06": -0.36, "DD-PBE0": -0.33, "HISS": -0.22, "HSE06, relaxed": -0.39}, {"member": "cell 4, site 122", "r²SCAN": -0.45, "HSE06": -0.61, "DD-PBE0": -0.62, "HISS": -0.71, "HSE06, relaxed": -0.61}, {"member": "cell 4, site 166", "note": "Its trapped form is shallow in r²SCAN.", "r²SCAN": -0.52, "HSE06": -0.56, "DD-PBE0": -0.54, "HISS": -0.48, "HSE06, relaxed": -0.57}, {"member": "cell 4, site 167", "note": "Its trapped form is shallow in r²SCAN.", "HSE06": 0.03, "DD-PBE0": 0.04, "HISS": 0.04}, {"member": "cell 4, site 78", "note": "Its trapped form is shallow in r²SCAN.", "r²SCAN": 0.03, "HSE06": 0.15, "DD-PBE0": 0.19, "HISS": 0.37, "HSE06, relaxed": 0.14}, {"member": "cell 5, site 109", "note": "Its trapped form is shallow in r²SCAN.", "r²SCAN": -0.36, "HSE06": -0.5, "DD-PBE0": -0.49, "HISS": -0.52, "HSE06, relaxed": -0.5}, {"member": "cell 5, site 110", "note": "Its trapped form is shallow in r²SCAN.", "r²SCAN": -0.76, "HSE06": -0.68, "DD-PBE0": -0.6, "HISS": -0.28, "HSE06, relaxed": -0.72}, {"member": "cell 5, site 117", "note": "Its trapped form is shallow in r²SCAN.", "r²SCAN": -0.95, "HSE06": -1.02, "DD-PBE0": -0.97, "HISS": -0.86, "HSE06, relaxed": -1.03}, {"member": "cell 5, site 73", "r²SCAN": -0.43, "HSE06": -0.4, "DD-PBE0": -0.37, "HISS": -0.1, "HSE06, relaxed": -0.42}, {"member": "cell 6, site 108", "r²SCAN": -0.19, "HSE06": -0.03, "DD-PBE0": 0.01, "HISS": 0.34, "HSE06, relaxed": -0.05}, {"member": "cell 6, site 118", "r²SCAN": -0.12, "HSE06": -0.08, "DD-PBE0": -0.05, "HISS": 0.22, "HSE06, relaxed": -0.09}, {"member": "cell 6, site 150", "note": "Its trapped form is shallow in r²SCAN.", "HSE06": -1.06, "DD-PBE0": -1.02, "HISS": -0.89, "HSE06, relaxed": -1.08}, {"member": "cell 6, site 85", "note": "Its trapped form is shallow in r²SCAN.", "r²SCAN": -0.58, "HSE06": -0.57, "DD-PBE0": -0.52, "HISS": -0.21, "HSE06, relaxed": -0.61}, {"member": "cell 7, site 111", "r²SCAN": -0.92, "HSE06": -1.11, "DD-PBE0": -1.1, "HISS": -1.15, "HSE06, relaxed": -1.18}, {"member": "cell 7, site 76", "HSE06": -0.91, "DD-PBE0": -0.9, "HISS": -0.9, "HSE06, relaxed": -0.94}, {"member": "cell 7, site 78", "note": "Its trapped form is shallow in r²SCAN.", "r²SCAN": 0.33, "HSE06": 0.43, "DD-PBE0": 0.49, "HISS": 0.86, "HSE06, relaxed": 0.42}, {"member": "cell 7, site 80", "r²SCAN": -0.54, "HSE06": -0.74, "DD-PBE0": -0.72, "HISS": -0.62, "HSE06, relaxed": -0.76}, {"member": "cell 8, site 107", "r²SCAN": -0.83, "HSE06": -0.97, "DD-PBE0": -0.95, "HISS": -0.84}, {"member": "cell 8, site 126", "r²SCAN": -0.56, "HSE06": -0.65, "HISS": -0.54}, {"member": "cell 8, site 129", "note": "Its trapped form is shallow in r²SCAN.", "r²SCAN": -1.25, "HSE06": -1.3, "DD-PBE0": -1.27, "HSE06, relaxed": -1.3}, {"member": "cell 8, site 85", "note": "Its trapped form is shallow in r²SCAN.", "r²SCAN": -1.02, "HSE06": -0.98, "DD-PBE0": -0.92, "HISS": -0.66, "HSE06, relaxed": -1.03}]}, {"quantity": "the barrier of the lowest hop found at charge +1 (the proton moves to another O), in eV", "methods_and_checks": ["Plane-wave PAW DFT, in periodic amorphous cells of about 72 metal atoms that a learned potential quenched and r²SCAN relaxed. r²SCAN found the structures, and the hybrids are single points there. DD-PBE0 has 1/ε∞ of exact exchange, and HISS is a double range-separated hybrid. \"HSE06, relaxed\" is no single point, but has each structure converged again in HSE06. At each charge DFT relaxed starting structures about the site, and for a full shell that stayed there a learned potential proposed more. The lowest form at the site was taken, which needn't be the lowest in the cell. Where hops were searched, it then settled, step by step, into any lower minimum that it reaches with its electrons kept, either over less than 0.2 eV or, if that minimum is no hop away, by a way no higher than its lowest hop. Values are for the settled form unless they say otherwise. H was searched throughout one sphere, of radius 3.5 Å about an O, so its forms lie at different places. At +1 it's a hydroxyl. At −1 it was searched as H⁻ on metal, and separately as a hydroxyl beside two electrons that metals trap within 4.2 Å of the H, and a level takes the lower of those in each method unless it says otherwise. That second search mostly began by drawing two metals together as the O between them made way. It had no learned potential, hops or settling, so how fast its form arises is unknown, and charge 0 wasn't started from it. A hop moves an O or H by over 1.5 Å to another site, or changes what an H is bonded to. It keeps any trapped electrons at every minimum and saddle on its way, and in r²SCAN has a barrier back of at least 0.15 eV. Its barrier is r²SCAN's highest saddle over the start, with no zero-point energy or correction for images. Where it has several, those within 0.1 eV of that one were tested too, and some lower ones, as where its prefactor is large. Its rate adds the waiting time over any of them that lengthens the wait by a quarter or more in some method. An untested one may still be the slowest. A rate is along that one way, and counts no time in any minimum but the start. A hop's end may fall further. A single hop may be undone, so these aren't the activation energies of diffusion. A hop is a site's lowest of its sort in r²SCAN, even where the defect would sooner ionise. A site has no value where none of that sort was converged, and may have none where its search suggests a lower one, so those that have one needn't be typical. Nor has it one in a method in which the hop is shallow, with a filled level at its start or a counted saddle over the conduction edge or within 0.3 eV of it. Against the RPA at the same structures, 36 barriers of defects with H were on average 12% lower in r²SCAN, and 7 to 8% in HSE06 and DD-PBE0, while HISS's scattered by 12%. For 24 of bare vacancies, the root mean square difference was 5% in HSE06 and DD-PBE0, 10% in r²SCAN and 14% in HISS. Converged again in cells eight times as large, in r²SCAN at the lower cutoff, 61 barriers moved by 0.10 eV (root mean square; 12% of their mean), and most where the defect rearranges the film widely. Nine more had saddles whose filled level lay over r²SCAN's conduction edge or within 0.3 eV of it, and at least four of those ionised. Even with their electrons kept at the defect, the nine fell by 25% on average (17% in HSE06 at those structures), and two by over 75%. We found no measurement of single hops in a film, or of H⁻'s, so only H⁺'s long-range diffusion was tested. For H⁺ in crystalline In₂O₃, HSE06's diffusivity at 450 °C was 6 times the measured one, within our bar of 30 times, but its activation energy was 44% (0.21 eV) too high, which misses our bar of 25%. In amorphous InGaZnO₄, HSE06's diffusivity (a geometric mean of eight cells) was off from four measured ones by a factor of 12 (from the logarithms' root mean square), within the bar of 30, being about 12 times too low at 100 °C and 19 times too high at 400. Its activation energy was 54% (0.44 eV) over the slope through those four, which misses the bar of 25%, and the other methods' were 46 to 68% over. The search was widened after the first comparison, in which HSE06 had a factor of 14 and 61%. The four are from one study, by way of a later paper's figure, of films rich in H whose ratio we took to be 1:1:1, and don't lie on one line: deuterium's slope up to 200 °C is 0.89 eV, and H's from 300 °C is 1.29. In crystalline ZnO, where we set no bar as measured slopes disagree, HSE06's diffusivity at 300 °C was about 85 times two measured ones, which traps may lower. Models of films' anneals and transistors' drift that were built on like calculations have missed their tests against measurements."], "members": [{"member": "cell 1, site 154", "note": "Its own metals are In2Zn.", "DD-PBE0": 1.18, "HISS": 1.22}, {"member": "cell 1, site 157", "note": "Its own metals are InGa.", "r²SCAN": 0.57, "HSE06": 0.6, "DD-PBE0": 0.6, "HISS": 0.65, "HSE06, relaxed": 0.62}, {"member": "cell 1, site 159", "note": "Its own metals are In2Zn.", "r²SCAN": 0.48, "HSE06": 0.47, "DD-PBE0": 0.48, "HISS": 0.51, "HSE06, relaxed": 0.49}, {"member": "cell 1, site 94", "note": "Its own metals are In2.", "r²SCAN": 0.68, "HSE06": 0.68, "DD-PBE0": 0.7, "HISS": 0.78, "HSE06, relaxed": 0.67}, {"member": "cell 2, site 109", "note": "Its own metals are In2Ga.", "r²SCAN": 0.89, "HSE06": 0.98, "DD-PBE0": 1.01, "HISS": 1.21, "HSE06, relaxed": 0.99}, {"member": "cell 2, site 113", "note": "Its own metals are In2.", "r²SCAN": 0.25, "HSE06": 0.2, "DD-PBE0": 0.2, "HSE06, relaxed": 0.2}, {"member": "cell 2, site 170", "note": "Its own metals are InGa.", "r²SCAN": 0.8, "HSE06": 0.86, "DD-PBE0": 0.87, "HSE06, relaxed": 0.84}, {"member": "cell 2, site 82", "note": "Its own metals are GaZn.", "r²SCAN": 0.56, "HSE06": 0.58, "DD-PBE0": 0.59, "HISS": 0.61, "HSE06, relaxed": 0.58}, {"member": "cell 3, site 118", "note": "Its own metals are InGa.", "r²SCAN": 1.26, "HSE06": 1.4, "DD-PBE0": 1.43, "HISS": 1.6, "HSE06, relaxed": 1.38}, {"member": "cell 3, site 121", "note": "Its own metals are In2Ga.", "r²SCAN": 0.77, "HSE06": 0.8, "DD-PBE0": 0.81, "HISS": 0.9, "HSE06, relaxed": 0.8}, {"member": "cell 3, site 129", "note": "Its own metals are GaZn2.", "r²SCAN": 0.67, "HSE06": 0.79, "DD-PBE0": 0.8}, {"member": "cell 3, site 141", "note": "Its own metals are In2Ga.", "r²SCAN": 0.65, "HSE06": 0.69, "DD-PBE0": 0.71, "HISS": 0.81, "HSE06, relaxed": 0.69}, {"member": "cell 4, site 122", "note": "Its own metals are In2Ga.", "r²SCAN": 0.83, "HSE06": 0.85, "DD-PBE0": 0.85, "HISS": 0.86, "HSE06, relaxed": 0.85}, {"member": "cell 4, site 166", "note": "Its own metals are In2Ga.", "r²SCAN": 0.2, "HSE06": 0.25, "DD-PBE0": 0.26, "HISS": 0.34, "HSE06, relaxed": 0.24}, {"member": "cell 4, site 167", "note": "Its own metals are Zn2.", "r²SCAN": 0.46, "HSE06": 0.5, "DD-PBE0": 0.51, "HISS": 0.59, "HSE06, relaxed": 0.5}, {"member": "cell 4, site 78", "note": "Its own metals are InZn.", "r²SCAN": 0.46, "HSE06": 0.48, "DD-PBE0": 0.49, "HISS": 0.54, "HSE06, relaxed": 0.5}, {"member": "cell 5, site 109", "note": "Its own metals are In2.", "r²SCAN": 0.24, "HSE06": 0.29, "DD-PBE0": 0.31, "HISS": 0.37, "HSE06, relaxed": 0.3}, {"member": "cell 5, site 110", "note": "Its own metals are InGaZn.", "r²SCAN": 0.4, "HSE06": 0.45, "DD-PBE0": 0.47, "HISS": 0.56, "HSE06, relaxed": 0.45}, {"member": "cell 5, site 117", "note": "Its own metals are In2.", "r²SCAN": 0.79, "HSE06": 0.84, "DD-PBE0": 0.86, "HISS": 1.0, "HSE06, relaxed": 0.85}, {"member": "cell 5, site 73", "note": "Its own metals are In2Ga.", "r²SCAN": 0.38, "HSE06": 0.38, "DD-PBE0": 0.39, "HISS": 0.41, "HSE06, relaxed": 0.37}, {"member": "cell 6, site 108", "note": "Its own metals are In2Zn.", "r²SCAN": 0.56, "HSE06": 0.6, "DD-PBE0": 0.6, "HISS": 0.65, "HSE06, relaxed": 0.61}, {"member": "cell 6, site 118", "note": "Its own metals are In2Zn.", "r²SCAN": 0.51, "HSE06": 0.45, "DD-PBE0": 0.45, "HISS": 0.44, "HSE06, relaxed": 0.46}, {"member": "cell 6, site 150", "note": "Its own metals are InGa.", "HSE06": 1.26, "DD-PBE0": 1.27, "HISS": 1.38, "HSE06, relaxed": 1.22}, {"member": "cell 6, site 85", "note": "Its own metals are In3Zn.", "r²SCAN": 0.5, "HSE06": 0.51, "DD-PBE0": 0.52, "HISS": 0.55, "HSE06, relaxed": 0.51}, {"member": "cell 7, site 111", "note": "Its own metals are In2Ga.", "r²SCAN": 0.87, "HSE06": 0.91, "DD-PBE0": 0.91, "HISS": 0.95, "HSE06, relaxed": 0.89}, {"member": "cell 7, site 76", "note": "Its own metals are InGa.", "r²SCAN": 0.69, "HSE06": 0.79, "DD-PBE0": 0.8, "HISS": 0.92, "HSE06, relaxed": 0.79}, {"member": "cell 7, site 78", "note": "Its own metals are InZn2.", "r²SCAN": 0.61, "HSE06": 0.69, "DD-PBE0": 0.71, "HISS": 0.8, "HSE06, relaxed": 0.71}, {"member": "cell 7, site 80", "note": "Its own metals are In2Ga.", "r²SCAN": 0.84, "HSE06": 0.86, "DD-PBE0": 0.88, "HISS": 0.97, "HSE06, relaxed": 0.84}, {"member": "cell 8, site 107", "note": "Its own metals are GaZn.", "r²SCAN": 0.58, "DD-PBE0": 0.66, "HISS": 0.8, "HSE06, relaxed": 0.63}, {"member": "cell 8, site 126", "note": "Its own metals are In4.", "r²SCAN": 0.37, "HSE06": 0.36, "DD-PBE0": 0.37, "HISS": 0.4, "HSE06, relaxed": 0.36}, {"member": "cell 8, site 129", "note": "Its own metals are GaZn.", "r²SCAN": 0.49, "HSE06": 0.49, "DD-PBE0": 0.5, "HISS": 0.51, "HSE06, relaxed": 0.49}, {"member": "cell 8, site 85", "note": "Its own metals are In3.", "r²SCAN": 0.39, "HSE06": 0.42, "DD-PBE0": 0.43, "HISS": 0.5, "HSE06, relaxed": 0.42}]}, {"quantity": "the barrier of the lowest hop found at charge −1 (H moves among the metals), in eV", "methods_and_checks": ["Plane-wave PAW DFT, in periodic amorphous cells of about 72 metal atoms that a learned potential quenched and r²SCAN relaxed. r²SCAN found the structures, and the hybrids are single points there. DD-PBE0 has 1/ε∞ of exact exchange, and HISS is a double range-separated hybrid. \"HSE06, relaxed\" is no single point, but has each structure converged again in HSE06. At each charge DFT relaxed starting structures about the site, and for a full shell that stayed there a learned potential proposed more. The lowest form at the site was taken, which needn't be the lowest in the cell. Where hops were searched, it then settled, step by step, into any lower minimum that it reaches with its electrons kept, either over less than 0.2 eV or, if that minimum is no hop away, by a way no higher than its lowest hop. Values are for the settled form unless they say otherwise. H was searched throughout one sphere, of radius 3.5 Å about an O, so its forms lie at different places. At +1 it's a hydroxyl. At −1 it was searched as H⁻ on metal, and separately as a hydroxyl beside two electrons that metals trap within 4.2 Å of the H, and a level takes the lower of those in each method unless it says otherwise. That second search mostly began by drawing two metals together as the O between them made way. It had no learned potential, hops or settling, so how fast its form arises is unknown, and charge 0 wasn't started from it. A hop moves an O or H by over 1.5 Å to another site, or changes what an H is bonded to. It keeps any trapped electrons at every minimum and saddle on its way, and in r²SCAN has a barrier back of at least 0.15 eV. Its barrier is r²SCAN's highest saddle over the start, with no zero-point energy or correction for images. Where it has several, those within 0.1 eV of that one were tested too, and some lower ones, as where its prefactor is large. Its rate adds the waiting time over any of them that lengthens the wait by a quarter or more in some method. An untested one may still be the slowest. A rate is along that one way, and counts no time in any minimum but the start. A hop's end may fall further. A single hop may be undone, so these aren't the activation energies of diffusion. A hop is a site's lowest of its sort in r²SCAN, even where the defect would sooner ionise. A site has no value where none of that sort was converged, and may have none where its search suggests a lower one, so those that have one needn't be typical. Nor has it one in a method in which the hop is shallow, with a filled level at its start or a counted saddle over the conduction edge or within 0.3 eV of it. Against the RPA at the same structures, 36 barriers of defects with H were on average 12% lower in r²SCAN, and 7 to 8% in HSE06 and DD-PBE0, while HISS's scattered by 12%. For 24 of bare vacancies, the root mean square difference was 5% in HSE06 and DD-PBE0, 10% in r²SCAN and 14% in HISS. Converged again in cells eight times as large, in r²SCAN at the lower cutoff, 61 barriers moved by 0.10 eV (root mean square; 12% of their mean), and most where the defect rearranges the film widely. Nine more had saddles whose filled level lay over r²SCAN's conduction edge or within 0.3 eV of it, and at least four of those ionised. Even with their electrons kept at the defect, the nine fell by 25% on average (17% in HSE06 at those structures), and two by over 75%. We found no measurement of single hops in a film, or of H⁻'s, so only H⁺'s long-range diffusion was tested. For H⁺ in crystalline In₂O₃, HSE06's diffusivity at 450 °C was 6 times the measured one, within our bar of 30 times, but its activation energy was 44% (0.21 eV) too high, which misses our bar of 25%. In amorphous InGaZnO₄, HSE06's diffusivity (a geometric mean of eight cells) was off from four measured ones by a factor of 12 (from the logarithms' root mean square), within the bar of 30, being about 12 times too low at 100 °C and 19 times too high at 400. Its activation energy was 54% (0.44 eV) over the slope through those four, which misses the bar of 25%, and the other methods' were 46 to 68% over. The search was widened after the first comparison, in which HSE06 had a factor of 14 and 61%. The four are from one study, by way of a later paper's figure, of films rich in H whose ratio we took to be 1:1:1, and don't lie on one line: deuterium's slope up to 200 °C is 0.89 eV, and H's from 300 °C is 1.29. In crystalline ZnO, where we set no bar as measured slopes disagree, HSE06's diffusivity at 300 °C was about 85 times two measured ones, which traps may lower. Models of films' anneals and transistors' drift that were built on like calculations have missed their tests against measurements."], "members": [{"member": "cell 1, site 154", "note": "Its own metals are InZn.", "r²SCAN": 0.63, "DD-PBE0": 0.75, "HISS": 0.92}, {"member": "cell 1, site 157", "note": "Its own metals are In. In r²SCAN it would probably ionise first.", "r²SCAN": 1.21, "HSE06": 1.16}, {"member": "cell 1, site 159", "note": "Its own metals are In2.", "r²SCAN": 0.53, "HSE06": 0.58, "DD-PBE0": 0.59, "HSE06, relaxed": 0.58}, {"member": "cell 1, site 94", "note": "Its own metals are InZn.", "r²SCAN": 0.63, "DD-PBE0": 0.75, "HISS": 0.91}, {"member": "cell 2, site 109", "note": "Its own metals are In2.", "r²SCAN": 0.47, "HSE06": 0.48, "DD-PBE0": 0.48, "HISS": 0.47}, {"member": "cell 2, site 113", "note": "Its own metals are InGa.", "r²SCAN": 1.03, "HSE06": 0.98, "DD-PBE0": 0.97, "HISS": 0.87, "HSE06, relaxed": 0.99}, {"member": "cell 2, site 170", "note": "Its own metals are Ga.", "r²SCAN": 1.02, "HSE06": 0.82, "DD-PBE0": 0.81, "HISS": 0.68, "HSE06, relaxed": 0.83}, {"member": "cell 2, site 82", "note": "Its own metals are In2.", "HSE06": 0.66, "DD-PBE0": 0.65, "HISS": 0.63, "HSE06, relaxed": 0.65}, {"member": "cell 3, site 118", "note": "Its own metals are InGa. In r²SCAN it would probably ionise first.", "r²SCAN": 0.79, "HSE06": 0.74, "DD-PBE0": 0.72, "HSE06, relaxed": 0.75}, {"member": "cell 3, site 121", "note": "Its own metals are GaZn. In r²SCAN it would probably ionise first.", "r²SCAN": 1.7, "HSE06": 1.75, "DD-PBE0": 1.76, "HISS": 1.84, "HSE06, relaxed": 1.74}, {"member": "cell 3, site 129", "note": "Its own metals are InGa.", "r²SCAN": 0.94, "HSE06": 1.01, "DD-PBE0": 1.03, "HISS": 1.18, "HSE06, relaxed": 1.0}, {"member": "cell 3, site 141", "note": "Its own metals are In2.", "r²SCAN": 0.55, "HSE06": 0.78, "DD-PBE0": 0.81, "HISS": 1.09, "HSE06, relaxed": 0.77}, {"member": "cell 4, site 122", "note": "Its own metals are In2.", "r²SCAN": 0.52, "HSE06": 0.47, "DD-PBE0": 0.46, "HISS": 0.43, "HSE06, relaxed": 0.46}, {"member": "cell 4, site 166", "note": "Its own metals are Ga.", "r²SCAN": 0.9, "HSE06": 0.82, "DD-PBE0": 0.82, "HISS": 0.8, "HSE06, relaxed": 0.85}, {"member": "cell 4, site 78", "note": "Its own metals are InGaZn.", "r²SCAN": 1.12, "HSE06": 1.33, "DD-PBE0": 1.35, "HISS": 1.58, "HSE06, relaxed": 1.34}, {"member": "cell 5, site 109", "note": "Its own metals are In2Ga.", "r²SCAN": 0.49, "HSE06": 0.51, "DD-PBE0": 0.52, "HISS": 0.59, "HSE06, relaxed": 0.5}, {"member": "cell 5, site 110", "note": "Its own metals are In2. In r²SCAN it would probably ionise first.", "r²SCAN": 0.72, "HSE06": 0.79, "DD-PBE0": 0.81, "HISS": 0.93, "HSE06, relaxed": 0.79}, {"member": "cell 5, site 117", "note": "Its own metals are Ga2.", "r²SCAN": 0.26, "HSE06": 0.32, "DD-PBE0": 0.32, "HISS": 0.35, "HSE06, relaxed": 0.3}, {"member": "cell 5, site 73", "note": "Its own metals are GaZn.", "r²SCAN": 0.52, "HSE06": 0.57, "DD-PBE0": 0.57, "HISS": 0.63, "HSE06, relaxed": 0.58}, {"member": "cell 6, site 108", "note": "Its own metals are InZn. In r²SCAN it would probably ionise first.", "r²SCAN": 0.86, "HSE06": 0.83, "DD-PBE0": 0.82, "HISS": 0.8, "HSE06, relaxed": 0.82}, {"member": "cell 6, site 118", "note": "Its own metals are InZn.", "r²SCAN": 0.82, "HSE06": 0.74}, {"member": "cell 6, site 150", "note": "Its own metals are In2.", "r²SCAN": 0.48, "HSE06": 0.54, "DD-PBE0": 0.55, "HISS": 0.6, "HSE06, relaxed": 0.54}, {"member": "cell 6, site 85", "note": "Its own metals are InZn.", "r²SCAN": 0.72, "HSE06": 0.71, "DD-PBE0": 0.7, "HISS": 0.66, "HSE06, relaxed": 0.72}, {"member": "cell 7, site 76", "note": "Its own metals are In2.", "r²SCAN": 0.26, "HSE06": 0.24, "DD-PBE0": 0.25, "HISS": 0.25, "HSE06, relaxed": 0.23}, {"member": "cell 7, site 78", "note": "Its own metals are InZn. In r²SCAN it would probably ionise first.", "r²SCAN": 1.46, "HSE06": 1.63, "DD-PBE0": 1.65, "HISS": 1.84, "HSE06, relaxed": 1.62}, {"member": "cell 7, site 80", "note": "Its own metals are InGa.", "r²SCAN": 0.79, "HSE06": 0.83, "DD-PBE0": 0.85, "HISS": 1.02, "HSE06, relaxed": 0.83}, {"member": "cell 8, site 107", "note": "Its own metals are Zn2.", "r²SCAN": 0.6, "HSE06": 0.55, "DD-PBE0": 0.55, "HISS": 0.58, "HSE06, relaxed": 0.55}, {"member": "cell 8, site 126", "note": "Its own metals are In2. In r²SCAN it would probably ionise first.", "r²SCAN": 1.11, "HSE06": 1.09, "DD-PBE0": 1.1, "HISS": 1.15, "HSE06, relaxed": 1.09}, {"member": "cell 8, site 129", "note": "Its own metals are In2.", "r²SCAN": 0.27, "HSE06": 0.26, "DD-PBE0": 0.26, "HISS": 0.26, "HSE06, relaxed": 0.27}, {"member": "cell 8, site 85", "note": "Its own metals are InZn.", "r²SCAN": 0.29, "HSE06": 0.45, "DD-PBE0": 0.47, "HISS": 0.62, "HSE06, relaxed": 0.45}]}, {"quantity": "the barrier of the lowest hop found at charge −1 (from H on metal to a hydroxyl), in eV", "methods_and_checks": ["Plane-wave PAW DFT, in periodic amorphous cells of about 72 metal atoms that a learned potential quenched and r²SCAN relaxed. r²SCAN found the structures, and the hybrids are single points there. DD-PBE0 has 1/ε∞ of exact exchange, and HISS is a double range-separated hybrid. \"HSE06, relaxed\" is no single point, but has each structure converged again in HSE06. At each charge DFT relaxed starting structures about the site, and for a full shell that stayed there a learned potential proposed more. The lowest form at the site was taken, which needn't be the lowest in the cell. Where hops were searched, it then settled, step by step, into any lower minimum that it reaches with its electrons kept, either over less than 0.2 eV or, if that minimum is no hop away, by a way no higher than its lowest hop. Values are for the settled form unless they say otherwise. H was searched throughout one sphere, of radius 3.5 Å about an O, so its forms lie at different places. At +1 it's a hydroxyl. At −1 it was searched as H⁻ on metal, and separately as a hydroxyl beside two electrons that metals trap within 4.2 Å of the H, and a level takes the lower of those in each method unless it says otherwise. That second search mostly began by drawing two metals together as the O between them made way. It had no learned potential, hops or settling, so how fast its form arises is unknown, and charge 0 wasn't started from it. A hop moves an O or H by over 1.5 Å to another site, or changes what an H is bonded to. It keeps any trapped electrons at every minimum and saddle on its way, and in r²SCAN has a barrier back of at least 0.15 eV. Its barrier is r²SCAN's highest saddle over the start, with no zero-point energy or correction for images. Where it has several, those within 0.1 eV of that one were tested too, and some lower ones, as where its prefactor is large. Its rate adds the waiting time over any of them that lengthens the wait by a quarter or more in some method. An untested one may still be the slowest. A rate is along that one way, and counts no time in any minimum but the start. A hop's end may fall further. A single hop may be undone, so these aren't the activation energies of diffusion. A hop is a site's lowest of its sort in r²SCAN, even where the defect would sooner ionise. A site has no value where none of that sort was converged, and may have none where its search suggests a lower one, so those that have one needn't be typical. Nor has it one in a method in which the hop is shallow, with a filled level at its start or a counted saddle over the conduction edge or within 0.3 eV of it. Against the RPA at the same structures, 36 barriers of defects with H were on average 12% lower in r²SCAN, and 7 to 8% in HSE06 and DD-PBE0, while HISS's scattered by 12%. For 24 of bare vacancies, the root mean square difference was 5% in HSE06 and DD-PBE0, 10% in r²SCAN and 14% in HISS. Converged again in cells eight times as large, in r²SCAN at the lower cutoff, 61 barriers moved by 0.10 eV (root mean square; 12% of their mean), and most where the defect rearranges the film widely. Nine more had saddles whose filled level lay over r²SCAN's conduction edge or within 0.3 eV of it, and at least four of those ionised. Even with their electrons kept at the defect, the nine fell by 25% on average (17% in HSE06 at those structures), and two by over 75%. We found no measurement of single hops in a film, or of H⁻'s, so only H⁺'s long-range diffusion was tested. For H⁺ in crystalline In₂O₃, HSE06's diffusivity at 450 °C was 6 times the measured one, within our bar of 30 times, but its activation energy was 44% (0.21 eV) too high, which misses our bar of 25%. In amorphous InGaZnO₄, HSE06's diffusivity (a geometric mean of eight cells) was off from four measured ones by a factor of 12 (from the logarithms' root mean square), within the bar of 30, being about 12 times too low at 100 °C and 19 times too high at 400. Its activation energy was 54% (0.44 eV) over the slope through those four, which misses the bar of 25%, and the other methods' were 46 to 68% over. The search was widened after the first comparison, in which HSE06 had a factor of 14 and 61%. The four are from one study, by way of a later paper's figure, of films rich in H whose ratio we took to be 1:1:1, and don't lie on one line: deuterium's slope up to 200 °C is 0.89 eV, and H's from 300 °C is 1.29. In crystalline ZnO, where we set no bar as measured slopes disagree, HSE06's diffusivity at 300 °C was about 85 times two measured ones, which traps may lower. Models of films' anneals and transistors' drift that were built on like calculations have missed their tests against measurements."], "members": [{"member": "cell 1, site 154", "note": "Its own metals are InZn.", "r²SCAN": 0.83, "HSE06": 0.91, "DD-PBE0": 0.93, "HISS": 1.09, "HSE06, relaxed": 0.91}, {"member": "cell 1, site 157", "note": "Its own metals are In. In r²SCAN it would probably ionise first.", "r²SCAN": 0.95, "HSE06": 1.03, "DD-PBE0": 1.06, "HISS": 1.25, "HSE06, relaxed": 1.03}, {"member": "cell 1, site 94", "note": "Its own metals are InZn.", "r²SCAN": 0.83, "HSE06": 0.9, "DD-PBE0": 0.93, "HISS": 1.09, "HSE06, relaxed": 0.91}, {"member": "cell 2, site 82", "note": "Its own metals are In2.", "HSE06": 0.93, "DD-PBE0": 0.97, "HISS": 1.16, "HSE06, relaxed": 0.93}, {"member": "cell 3, site 129", "note": "Its own metals are InGa.", "r²SCAN": 1.46, "HSE06": 1.69, "DD-PBE0": 1.75, "HISS": 2.2, "HSE06, relaxed": 1.7}, {"member": "cell 3, site 141", "note": "Its own metals are In2.", "r²SCAN": 0.79, "HSE06": 0.79, "DD-PBE0": 0.82, "HISS": 0.95, "HSE06, relaxed": 0.8}, {"member": "cell 4, site 122", "note": "Its own metals are In2.", "HSE06": 0.93, "DD-PBE0": 0.97, "HISS": 1.12, "HSE06, relaxed": 0.95}, {"member": "cell 4, site 78", "note": "Its own metals are InGaZn.", "HSE06": 0.9, "DD-PBE0": 0.93, "HISS": 1.09, "HSE06, relaxed": 0.91}, {"member": "cell 5, site 73", "note": "Its own metals are GaZn.", "HSE06": 1.06, "DD-PBE0": 1.1, "HISS": 1.32, "HSE06, relaxed": 1.07}, {"member": "cell 6, site 108", "note": "Its own metals are InZn. In r²SCAN it would probably ionise first.", "HSE06": 0.79, "DD-PBE0": 0.8, "HISS": 0.89, "HSE06, relaxed": 0.8}, {"member": "cell 6, site 85", "note": "Its own metals are InZn.", "r²SCAN": 0.94, "HSE06": 1.02, "DD-PBE0": 1.06, "HISS": 1.31, "HSE06, relaxed": 1.02}, {"member": "cell 7, site 76", "note": "Its own metals are In2.", "HSE06": 0.55, "DD-PBE0": 0.57, "HISS": 0.65, "HSE06, relaxed": 0.55}, {"member": "cell 7, site 80", "note": "Its own metals are InGa.", "r²SCAN": 0.47, "HSE06": 0.54, "DD-PBE0": 0.57, "HISS": 0.76, "HSE06, relaxed": 0.55}, {"member": "cell 8, site 126", "note": "Its own metals are In2. In r²SCAN it would probably ionise first.", "HSE06": 1.15, "HISS": 1.25, "HSE06, relaxed": 1.15}]}]}